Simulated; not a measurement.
{"series": "Added H atoms in amorphous In–W oxides", "what_changes": "W's share of the cations, with the O that keeps every cation fully oxidised, and the cells' size and rate of cooling where the members' names differ in them. Size alone can do as much as a cation, since In-rich cells of 60 metal atoms quenched 2 to 3% denser than those of 72. Films of In, Ga and Zn alone, but for In₂O₃ in its smaller cells, were quenched by another version of the learned potential", "about": "These values are gathered from the members' own records, and the series may have further members that aren't given here. A pair of members is compared in the methods that have both. The methods disagree on it if two put it in opposite orders, each by more than any stated margin, and it's otherwise too close to tell if one is within that margin. Signs are counted likewise. A percentage is null where the mean size is within the margin. Agreement between methods doesn't show that they're right.", "quantities": [{"quantity": "the share of sites that aren't at charge +1 with the Fermi level at the conduction edge, before any hop, in %", "methods_and_checks": [{"for": ["In₂O₃, in cells of 150 atoms, cooled at 30 K/ps"], "about": "Plane-wave PAW DFT, in periodic amorphous cells of 52 to 72 metal atoms that a learned potential quenched and r²SCAN relaxed. r²SCAN found the structures, and the hybrids are single points there. DD-PBE0 has 1/ε∞ of exact exchange, and HISS is a double range-separated hybrid. \"HSE06, relaxed\" is no single point, but has each structure converged again in HSE06. At each charge DFT relaxed starting structures about the site, and for a full shell that stayed there a learned potential proposed more. The lowest form at the site was taken, which needn't be the lowest in the cell. Where hops were searched, it then settled, step by step, into any lower minimum that it reaches with its electrons kept, either over less than 0.2 eV or, if that minimum is no hop away, by a way no higher than its lowest hop. Values are for the settled form unless they say otherwise. H was searched throughout one sphere, of radius 3.5 Å about an O, so its forms lie at different places. At +1 it's a hydroxyl. At −1 it was searched as H⁻ on metal, and separately as a hydroxyl beside two electrons that metals trap within 4.2 Å of the H, and a level takes the lower of those in each method unless it says otherwise. That second search mostly began by drawing two metals together as the O between them made way, or by making room for a lone pair on any Sn, Sb or Ge. It had no learned potential, hops or settling, so how fast its form arises is unknown, and charge 0 wasn't started from it. A formation energy has the Fermi level at the conduction edge, counts O from ½O₂ and H from ½H₂ at rest, and has Kumagai and Oba's correction for a charge's images. A level (q/q′) is the Fermi level at which those charges tie. Levels are counted from the same method's conduction edge in the perfect cell, with its atoms at rest, so a negative one is in the gap and a positive one in the band. A site that traps nothing in r²SCAN counts as a donor in the hybrids too, in which no search was made. A random sample of defects was repeated, across some tens of amorphous oxides of In or Sn with various other cations. From each method's conduction edge, 136 levels lay on average 0.53 eV higher in r²SCAN than in the RPA with G₀W₀'s edge, and 0.38 higher in HSE06 (20 and 14% of G₀W₀'s gap). DD-PBE0's and HISS's differed from the RPA's by 2 and 4% of it (root mean squares), though their gaps are 19 and 23% wider. None of those was a one-electron level, or that of a hydroxyl's own search. Shallow forms may ionise in a larger cell. Nothing that this method gives for defects in this film has been checked against measurements. Against six measured amorphous oxides with Sn or Mg, HSE06's gaps were on average 31% too narrow, and HISS's and DD-PBE0's 12 and 15% off (root mean squares). What follows is of the same method in oxides of In, Ga and Zn alone. We found no measured thermodynamic level or formation energy of this defect in an amorphous film, so those and their trends with composition are unchecked. r²SCAN and HSE06 make H a shallow donor in crystalline ZnO, In₂O₃ and β-Ga₂O₃, as H or muonium is observed to be, while DD-PBE0 and HISS put its (+1/−1) level 0.3 eV under β-Ga₂O₃'s conduction edge. In dense amorphous InGaZnO₄ each method makes the lowest H⁺ stabler than the lowest H⁻ up to the conduction edge, in all eight cells, and in HSE06 no neutral atom was stable at any of 58 sites, as measured carriers and muons imply. A hydroxyl beside two trapped electrons, which was searched after that check, is stabler than the cell's lowest H⁺ at the edge in one of them in DD-PBE0 and HISS, and in none in r²SCAN or HSE06. With no bar set, H⁻'s filled level there (at the 50 or so sites where it stood out from the valence band) was on average 27% shallower in HSE06 than a measured state that grows with H but may be OH's, and 3 to 6% deeper in HISS and DD-PBE0. Five of hydrogen's harmonic wavenumbers in crystalline ZnO and In₂O₃ were 5.3% from measured ones in r²SCAN (root mean square, with the stretches' anharmonicity taken out), which just misses our bar of 5%. HSE06's gap of amorphous InGaZnO₄ is 21% under measured ones, and DD-PBE0's and HISS's are 8 to 9% over."}, {"for": ["In:W = 14:1, in cells of 156 atoms, cooled at 30 K/ps", "In:W = 5:1, in cells of 165 atoms, cooled at 30 K/ps"], "about": "Plane-wave PAW DFT, in periodic amorphous cells of 52 to 72 metal atoms that a learned potential quenched and r²SCAN relaxed. r²SCAN found the structures, and the hybrids are single points there. DD-PBE0 has 1/ε∞ of exact exchange, and HISS is a double range-separated hybrid. \"HSE06, relaxed\" is no single point, but has each structure converged again in HSE06. At each charge DFT relaxed starting structures about the site, and for a full shell that stayed there a learned potential proposed more. The lowest form at the site was taken, which needn't be the lowest in the cell. Where hops were searched, it then settled, step by step, into any lower minimum that it reaches with its electrons kept, either over less than 0.2 eV or, if that minimum is no hop away, by a way no higher than its lowest hop. Values are for the settled form unless they say otherwise. No search was made for single electrons on one or two W ions, which r²SCAN may not hold. H was searched throughout one sphere, of radius 3.5 Å about an O, so its forms lie at different places. At +1 it's a hydroxyl. At −1 it was searched as H⁻ on metal, and separately as a hydroxyl beside two electrons that metals trap within 4.2 Å of the H, and a level takes the lower of those in each method unless it says otherwise. That second search mostly began by drawing two metals together as the O between them made way, or by making room for a lone pair on any Sn, Sb or Ge. It had no learned potential, hops or settling, so how fast its form arises is unknown, and charge 0 wasn't started from it. A formation energy has the Fermi level at the conduction edge, counts O from ½O₂ and H from ½H₂ at rest, and has Kumagai and Oba's correction for a charge's images. A level (q/q′) is the Fermi level at which those charges tie. Levels are counted from the same method's conduction edge in the perfect cell, with its atoms at rest, so a negative one is in the gap and a positive one in the band. A site that traps nothing in r²SCAN counts as a donor in the hybrids too, in which no search was made. A random sample of defects was repeated, across some tens of amorphous oxides of In or Sn with various other cations. From each method's conduction edge, 136 levels lay on average 0.53 eV higher in r²SCAN than in the RPA with G₀W₀'s edge, and 0.38 higher in HSE06 (20 and 14% of G₀W₀'s gap). DD-PBE0's and HISS's differed from the RPA's by 2 and 4% of it (root mean squares), though their gaps are 19 and 23% wider. None of those was a one-electron level, or that of a hydroxyl's own search. Shallow forms may ionise in a larger cell. Nothing that this method gives for defects in this film has been checked against measurements. Against six measured amorphous oxides with Sn or Mg, HSE06's gaps were on average 31% too narrow, and HISS's and DD-PBE0's 12 and 15% off (root mean squares). What follows is of the same method in oxides of In, Ga and Zn alone. We found no measured thermodynamic level or formation energy of this defect in an amorphous film, so those and their trends with composition are unchecked. r²SCAN and HSE06 make H a shallow donor in crystalline ZnO, In₂O₃ and β-Ga₂O₃, as H or muonium is observed to be, while DD-PBE0 and HISS put its (+1/−1) level 0.3 eV under β-Ga₂O₃'s conduction edge. In dense amorphous InGaZnO₄ each method makes the lowest H⁺ stabler than the lowest H⁻ up to the conduction edge, in all eight cells, and in HSE06 no neutral atom was stable at any of 58 sites, as measured carriers and muons imply. A hydroxyl beside two trapped electrons, which was searched after that check, is stabler than the cell's lowest H⁺ at the edge in one of them in DD-PBE0 and HISS, and in none in r²SCAN or HSE06. With no bar set, H⁻'s filled level there (at the 50 or so sites where it stood out from the valence band) was on average 27% shallower in HSE06 than a measured state that grows with H but may be OH's, and 3 to 6% deeper in HISS and DD-PBE0. Five of hydrogen's harmonic wavenumbers in crystalline ZnO and In₂O₃ were 5.3% from measured ones in r²SCAN (root mean square, with the stretches' anharmonicity taken out), which just misses our bar of 5%. HSE06's gap of amorphous InGaZnO₄ is 21% under measured ones, and DD-PBE0's and HISS's are 8 to 9% over."}], "members": [{"member": "In₂O₃, in cells of 150 atoms, cooled at 30 K/ps", "note": "Of 18 sites.", "r²SCAN": 0.0, "HSE06": 0.0, "DD-PBE0": 0.0, "HISS": 0.0}, {"member": "In:W = 14:1, in cells of 156 atoms, cooled at 30 K/ps", "note": "Of 18 sites.", "r²SCAN": 0.0, "HSE06": 0.0, "DD-PBE0": 0.0, "HISS": 0.0}, {"member": "In:W = 5:1, in cells of 165 atoms, cooled at 30 K/ps", "note": "Of 18 sites.", "r²SCAN": 0.0, "HSE06": 6.0, "DD-PBE0": 56.0, "HISS": 44.0}], "agreement": {"margin": 16.0, "all methods": {"on_each_member's_sign": {"agree": 0, "disagree": 0, "too_close_to_tell": 3}, "on_each_pair's_order": {"agree": 0, "disagree": 0, "too_close_to_tell": 3}}, "HSE06 against r²SCAN": {"on_each_member's_sign": {"agree": 0, "disagree": 0, "too_close_to_tell": 3}, "on_each_pair's_order": {"agree": 0, "disagree": 0, "too_close_to_tell": 3}, "mean_difference": 2.0, "mean_absolute_difference_as_percent_of_the_mean_size": null, "mean_absolute_difference_in_changes_between_members_as_percent_of_their_mean_size": null}, "DD-PBE0 against r²SCAN": {"on_each_member's_sign": {"agree": 0, "disagree": 0, "too_close_to_tell": 3}, "on_each_pair's_order": {"agree": 0, "disagree": 0, "too_close_to_tell": 3}, "mean_difference": 18.7, "mean_absolute_difference_as_percent_of_the_mean_size": null, "mean_absolute_difference_in_changes_between_members_as_percent_of_their_mean_size": null}, "HISS against r²SCAN": {"on_each_member's_sign": {"agree": 0, "disagree": 0, "too_close_to_tell": 3}, "on_each_pair's_order": {"agree": 0, "disagree": 0, "too_close_to_tell": 3}, "mean_difference": 14.7, "mean_absolute_difference_as_percent_of_the_mean_size": null, "mean_absolute_difference_in_changes_between_members_as_percent_of_their_mean_size": null}}}, {"quantity": "the mean over sites of the level (+1/−1) from the conduction edge, in eV", "methods_and_checks": [{"for": ["In₂O₃, in cells of 150 atoms, cooled at 30 K/ps"], "about": "Plane-wave PAW DFT, in periodic amorphous cells of 52 to 72 metal atoms that a learned potential quenched and r²SCAN relaxed. r²SCAN found the structures, and the hybrids are single points there. DD-PBE0 has 1/ε∞ of exact exchange, and HISS is a double range-separated hybrid. \"HSE06, relaxed\" is no single point, but has each structure converged again in HSE06. At each charge DFT relaxed starting structures about the site, and for a full shell that stayed there a learned potential proposed more. The lowest form at the site was taken, which needn't be the lowest in the cell. Where hops were searched, it then settled, step by step, into any lower minimum that it reaches with its electrons kept, either over less than 0.2 eV or, if that minimum is no hop away, by a way no higher than its lowest hop. Values are for the settled form unless they say otherwise. H was searched throughout one sphere, of radius 3.5 Å about an O, so its forms lie at different places. At +1 it's a hydroxyl. At −1 it was searched as H⁻ on metal, and separately as a hydroxyl beside two electrons that metals trap within 4.2 Å of the H, and a level takes the lower of those in each method unless it says otherwise. That second search mostly began by drawing two metals together as the O between them made way, or by making room for a lone pair on any Sn, Sb or Ge. It had no learned potential, hops or settling, so how fast its form arises is unknown, and charge 0 wasn't started from it. A formation energy has the Fermi level at the conduction edge, counts O from ½O₂ and H from ½H₂ at rest, and has Kumagai and Oba's correction for a charge's images. A level (q/q′) is the Fermi level at which those charges tie. Levels are counted from the same method's conduction edge in the perfect cell, with its atoms at rest, so a negative one is in the gap and a positive one in the band. A site that has no such form, as one that traps nothing, has no value. Two sites of a cell that give the same values, as where they lead to one form, count once. The methods share their sites, so they can agree on a difference that is only the sites' scatter, and the margin is only about one standard error of a difference. A random sample of defects was repeated, across some tens of amorphous oxides of In or Sn with various other cations. From each method's conduction edge, 136 levels lay on average 0.53 eV higher in r²SCAN than in the RPA with G₀W₀'s edge, and 0.38 higher in HSE06 (20 and 14% of G₀W₀'s gap). DD-PBE0's and HISS's differed from the RPA's by 2 and 4% of it (root mean squares), though their gaps are 19 and 23% wider. None of those was a one-electron level, or that of a hydroxyl's own search. Shallow forms may ionise in a larger cell. Nothing that this method gives for defects in this film has been checked against measurements. Against six measured amorphous oxides with Sn or Mg, HSE06's gaps were on average 31% too narrow, and HISS's and DD-PBE0's 12 and 15% off (root mean squares). What follows is of the same method in oxides of In, Ga and Zn alone. We found no measured thermodynamic level or formation energy of this defect in an amorphous film, so those and their trends with composition are unchecked. r²SCAN and HSE06 make H a shallow donor in crystalline ZnO, In₂O₃ and β-Ga₂O₃, as H or muonium is observed to be, while DD-PBE0 and HISS put its (+1/−1) level 0.3 eV under β-Ga₂O₃'s conduction edge. In dense amorphous InGaZnO₄ each method makes the lowest H⁺ stabler than the lowest H⁻ up to the conduction edge, in all eight cells, and in HSE06 no neutral atom was stable at any of 58 sites, as measured carriers and muons imply. A hydroxyl beside two trapped electrons, which was searched after that check, is stabler than the cell's lowest H⁺ at the edge in one of them in DD-PBE0 and HISS, and in none in r²SCAN or HSE06. With no bar set, H⁻'s filled level there (at the 50 or so sites where it stood out from the valence band) was on average 27% shallower in HSE06 than a measured state that grows with H but may be OH's, and 3 to 6% deeper in HISS and DD-PBE0. Five of hydrogen's harmonic wavenumbers in crystalline ZnO and In₂O₃ were 5.3% from measured ones in r²SCAN (root mean square, with the stretches' anharmonicity taken out), which just misses our bar of 5%. HSE06's gap of amorphous InGaZnO₄ is 21% under measured ones, and DD-PBE0's and HISS's are 8 to 9% over."}, {"for": ["In:W = 14:1, in cells of 156 atoms, cooled at 30 K/ps", "In:W = 5:1, in cells of 165 atoms, cooled at 30 K/ps"], "about": "Plane-wave PAW DFT, in periodic amorphous cells of 52 to 72 metal atoms that a learned potential quenched and r²SCAN relaxed. r²SCAN found the structures, and the hybrids are single points there. DD-PBE0 has 1/ε∞ of exact exchange, and HISS is a double range-separated hybrid. \"HSE06, relaxed\" is no single point, but has each structure converged again in HSE06. At each charge DFT relaxed starting structures about the site, and for a full shell that stayed there a learned potential proposed more. The lowest form at the site was taken, which needn't be the lowest in the cell. Where hops were searched, it then settled, step by step, into any lower minimum that it reaches with its electrons kept, either over less than 0.2 eV or, if that minimum is no hop away, by a way no higher than its lowest hop. Values are for the settled form unless they say otherwise. No search was made for single electrons on one or two W ions, which r²SCAN may not hold. H was searched throughout one sphere, of radius 3.5 Å about an O, so its forms lie at different places. At +1 it's a hydroxyl. At −1 it was searched as H⁻ on metal, and separately as a hydroxyl beside two electrons that metals trap within 4.2 Å of the H, and a level takes the lower of those in each method unless it says otherwise. That second search mostly began by drawing two metals together as the O between them made way, or by making room for a lone pair on any Sn, Sb or Ge. It had no learned potential, hops or settling, so how fast its form arises is unknown, and charge 0 wasn't started from it. A formation energy has the Fermi level at the conduction edge, counts O from ½O₂ and H from ½H₂ at rest, and has Kumagai and Oba's correction for a charge's images. A level (q/q′) is the Fermi level at which those charges tie. Levels are counted from the same method's conduction edge in the perfect cell, with its atoms at rest, so a negative one is in the gap and a positive one in the band. A site that has no such form, as one that traps nothing, has no value. Two sites of a cell that give the same values, as where they lead to one form, count once. The methods share their sites, so they can agree on a difference that is only the sites' scatter, and the margin is only about one standard error of a difference. A random sample of defects was repeated, across some tens of amorphous oxides of In or Sn with various other cations. From each method's conduction edge, 136 levels lay on average 0.53 eV higher in r²SCAN than in the RPA with G₀W₀'s edge, and 0.38 higher in HSE06 (20 and 14% of G₀W₀'s gap). DD-PBE0's and HISS's differed from the RPA's by 2 and 4% of it (root mean squares), though their gaps are 19 and 23% wider. None of those was a one-electron level, or that of a hydroxyl's own search. Shallow forms may ionise in a larger cell. Nothing that this method gives for defects in this film has been checked against measurements. Against six measured amorphous oxides with Sn or Mg, HSE06's gaps were on average 31% too narrow, and HISS's and DD-PBE0's 12 and 15% off (root mean squares). What follows is of the same method in oxides of In, Ga and Zn alone. We found no measured thermodynamic level or formation energy of this defect in an amorphous film, so those and their trends with composition are unchecked. r²SCAN and HSE06 make H a shallow donor in crystalline ZnO, In₂O₃ and β-Ga₂O₃, as H or muonium is observed to be, while DD-PBE0 and HISS put its (+1/−1) level 0.3 eV under β-Ga₂O₃'s conduction edge. In dense amorphous InGaZnO₄ each method makes the lowest H⁺ stabler than the lowest H⁻ up to the conduction edge, in all eight cells, and in HSE06 no neutral atom was stable at any of 58 sites, as measured carriers and muons imply. A hydroxyl beside two trapped electrons, which was searched after that check, is stabler than the cell's lowest H⁺ at the edge in one of them in DD-PBE0 and HISS, and in none in r²SCAN or HSE06. With no bar set, H⁻'s filled level there (at the 50 or so sites where it stood out from the valence band) was on average 27% shallower in HSE06 than a measured state that grows with H but may be OH's, and 3 to 6% deeper in HISS and DD-PBE0. Five of hydrogen's harmonic wavenumbers in crystalline ZnO and In₂O₃ were 5.3% from measured ones in r²SCAN (root mean square, with the stretches' anharmonicity taken out), which just misses our bar of 5%. HSE06's gap of amorphous InGaZnO₄ is 21% under measured ones, and DD-PBE0's and HISS's are 8 to 9% over."}], "members": [{"member": "In₂O₃, in cells of 150 atoms, cooled at 30 K/ps", "note": "Over 15 of 18 sites, with a standard error of about 0.08. At 11 of those 15 sites it rests on a form that is shallow in r²SCAN, with a filled level over the conduction edge or within 0.3 eV of it, and half or more of such forms ionised in a larger cell of an In–Ga–Zn oxide.", "r²SCAN": 1.42, "HSE06": 1.31, "DD-PBE0": 1.05, "HISS": 1.02, "HSE06, relaxed": 1.27}, {"member": "In:W = 14:1, in cells of 156 atoms, cooled at 30 K/ps", "note": "Over 17 of 18 sites, with a standard error of about 0.04. At 13 of those 17 sites it rests on a form that is shallow in r²SCAN, with a filled level over the conduction edge or within 0.3 eV of it, and half or more of such forms ionised in a larger cell of an In–Ga–Zn oxide.", "r²SCAN": 0.96, "HSE06": 0.82, "DD-PBE0": 0.54, "HISS": 0.53, "HSE06, relaxed": 0.77}, {"member": "In:W = 5:1, in cells of 165 atoms, cooled at 30 K/ps", "note": "Over 17 of 18 sites, with a standard error of about 0.04. At 1 of those 17 sites it rests on a form that is shallow in r²SCAN, with a filled level over the conduction edge or within 0.3 eV of it, and half or more of such forms ionised in a larger cell of an In–Ga–Zn oxide.", "r²SCAN": 0.49, "HSE06": 0.34, "DD-PBE0": -0.01, "HISS": 0.09, "HSE06, relaxed": 0.3}], "agreement": {"margin": 0.11, "all methods": {"on_each_member's_sign": {"agree": 2, "disagree": 0, "too_close_to_tell": 1}, "on_each_pair's_order": {"agree": 3, "disagree": 0}}, "HSE06 against r²SCAN": {"on_each_member's_sign": {"agree": 3, "disagree": 0}, "on_each_pair's_order": {"agree": 3, "disagree": 0}, "mean_difference": -0.133, "mean_absolute_difference_as_percent_of_the_mean_size": 13.9, "mean_absolute_difference_in_changes_between_members_as_percent_of_their_mean_size": 4.3}, "DD-PBE0 against r²SCAN": {"on_each_member's_sign": {"agree": 2, "disagree": 0, "too_close_to_tell": 1}, "on_each_pair's_order": {"agree": 3, "disagree": 0}, "mean_difference": -0.43, "mean_absolute_difference_as_percent_of_the_mean_size": 44.9, "mean_absolute_difference_in_changes_between_members_as_percent_of_their_mean_size": 14.0}, "HISS against r²SCAN": {"on_each_member's_sign": {"agree": 2, "disagree": 0, "too_close_to_tell": 1}, "on_each_pair's_order": {"agree": 3, "disagree": 0}, "mean_difference": -0.41, "mean_absolute_difference_as_percent_of_the_mean_size": 42.9, "mean_absolute_difference_in_changes_between_members_as_percent_of_their_mean_size": 3.2}, "HSE06, relaxed against r²SCAN": {"on_each_member's_sign": {"agree": 3, "disagree": 0}, "on_each_pair's_order": {"agree": 3, "disagree": 0}, "mean_difference": -0.177, "mean_absolute_difference_as_percent_of_the_mean_size": 18.5, "mean_absolute_difference_in_changes_between_members_as_percent_of_their_mean_size": 4.3}}}, {"quantity": "the mean over sites of the level (+1/−1) from the conduction edge once each charge has made the most downhill of its lowest few hops, if any, in eV", "methods_and_checks": [{"for": ["In₂O₃, in cells of 150 atoms, cooled at 30 K/ps"], "about": "Plane-wave PAW DFT, in periodic amorphous cells of 52 to 72 metal atoms that a learned potential quenched and r²SCAN relaxed. r²SCAN found the structures, and the hybrids are single points there. DD-PBE0 has 1/ε∞ of exact exchange, and HISS is a double range-separated hybrid. \"HSE06, relaxed\" is no single point, but has each structure converged again in HSE06. At each charge DFT relaxed starting structures about the site, and for a full shell that stayed there a learned potential proposed more. The lowest form at the site was taken, which needn't be the lowest in the cell. Where hops were searched, it then settled, step by step, into any lower minimum that it reaches with its electrons kept, either over less than 0.2 eV or, if that minimum is no hop away, by a way no higher than its lowest hop. Values are for the settled form unless they say otherwise. H was searched throughout one sphere, of radius 3.5 Å about an O, so its forms lie at different places. At +1 it's a hydroxyl. At −1 it was searched as H⁻ on metal, and separately as a hydroxyl beside two electrons that metals trap within 4.2 Å of the H, and a level takes the lower of those in each method unless it says otherwise. That second search mostly began by drawing two metals together as the O between them made way, or by making room for a lone pair on any Sn, Sb or Ge. It had no learned potential, hops or settling, so how fast its form arises is unknown, and charge 0 wasn't started from it. A formation energy has the Fermi level at the conduction edge, counts O from ½O₂ and H from ½H₂ at rest, and has Kumagai and Oba's correction for a charge's images. A level (q/q′) is the Fermi level at which those charges tie. Levels are counted from the same method's conduction edge in the perfect cell, with its atoms at rest, so a negative one is in the gap and a positive one in the band. A site that has no such form, as one that traps nothing, has no value. Two sites of a cell that give the same values, as where they lead to one form, count once. The methods share their sites, so they can agree on a difference that is only the sites' scatter, and the margin is only about one standard error of a difference. A random sample of defects was repeated, across some tens of amorphous oxides of In or Sn with various other cations. From each method's conduction edge, 136 levels lay on average 0.53 eV higher in r²SCAN than in the RPA with G₀W₀'s edge, and 0.38 higher in HSE06 (20 and 14% of G₀W₀'s gap). DD-PBE0's and HISS's differed from the RPA's by 2 and 4% of it (root mean squares), though their gaps are 19 and 23% wider. None of those was a one-electron level, or that of a hydroxyl's own search. Shallow forms may ionise in a larger cell. Nothing that this method gives for defects in this film has been checked against measurements. Against six measured amorphous oxides with Sn or Mg, HSE06's gaps were on average 31% too narrow, and HISS's and DD-PBE0's 12 and 15% off (root mean squares). What follows is of the same method in oxides of In, Ga and Zn alone. We found no measured thermodynamic level or formation energy of this defect in an amorphous film, so those and their trends with composition are unchecked. r²SCAN and HSE06 make H a shallow donor in crystalline ZnO, In₂O₃ and β-Ga₂O₃, as H or muonium is observed to be, while DD-PBE0 and HISS put its (+1/−1) level 0.3 eV under β-Ga₂O₃'s conduction edge. In dense amorphous InGaZnO₄ each method makes the lowest H⁺ stabler than the lowest H⁻ up to the conduction edge, in all eight cells, and in HSE06 no neutral atom was stable at any of 58 sites, as measured carriers and muons imply. A hydroxyl beside two trapped electrons, which was searched after that check, is stabler than the cell's lowest H⁺ at the edge in one of them in DD-PBE0 and HISS, and in none in r²SCAN or HSE06. With no bar set, H⁻'s filled level there (at the 50 or so sites where it stood out from the valence band) was on average 27% shallower in HSE06 than a measured state that grows with H but may be OH's, and 3 to 6% deeper in HISS and DD-PBE0. Five of hydrogen's harmonic wavenumbers in crystalline ZnO and In₂O₃ were 5.3% from measured ones in r²SCAN (root mean square, with the stretches' anharmonicity taken out), which just misses our bar of 5%. HSE06's gap of amorphous InGaZnO₄ is 21% under measured ones, and DD-PBE0's and HISS's are 8 to 9% over."}, {"for": ["In:W = 14:1, in cells of 156 atoms, cooled at 30 K/ps", "In:W = 5:1, in cells of 165 atoms, cooled at 30 K/ps"], "about": "Plane-wave PAW DFT, in periodic amorphous cells of 52 to 72 metal atoms that a learned potential quenched and r²SCAN relaxed. r²SCAN found the structures, and the hybrids are single points there. DD-PBE0 has 1/ε∞ of exact exchange, and HISS is a double range-separated hybrid. \"HSE06, relaxed\" is no single point, but has each structure converged again in HSE06. At each charge DFT relaxed starting structures about the site, and for a full shell that stayed there a learned potential proposed more. The lowest form at the site was taken, which needn't be the lowest in the cell. Where hops were searched, it then settled, step by step, into any lower minimum that it reaches with its electrons kept, either over less than 0.2 eV or, if that minimum is no hop away, by a way no higher than its lowest hop. Values are for the settled form unless they say otherwise. No search was made for single electrons on one or two W ions, which r²SCAN may not hold. H was searched throughout one sphere, of radius 3.5 Å about an O, so its forms lie at different places. At +1 it's a hydroxyl. At −1 it was searched as H⁻ on metal, and separately as a hydroxyl beside two electrons that metals trap within 4.2 Å of the H, and a level takes the lower of those in each method unless it says otherwise. That second search mostly began by drawing two metals together as the O between them made way, or by making room for a lone pair on any Sn, Sb or Ge. It had no learned potential, hops or settling, so how fast its form arises is unknown, and charge 0 wasn't started from it. A formation energy has the Fermi level at the conduction edge, counts O from ½O₂ and H from ½H₂ at rest, and has Kumagai and Oba's correction for a charge's images. A level (q/q′) is the Fermi level at which those charges tie. Levels are counted from the same method's conduction edge in the perfect cell, with its atoms at rest, so a negative one is in the gap and a positive one in the band. A site that has no such form, as one that traps nothing, has no value. Two sites of a cell that give the same values, as where they lead to one form, count once. The methods share their sites, so they can agree on a difference that is only the sites' scatter, and the margin is only about one standard error of a difference. A random sample of defects was repeated, across some tens of amorphous oxides of In or Sn with various other cations. From each method's conduction edge, 136 levels lay on average 0.53 eV higher in r²SCAN than in the RPA with G₀W₀'s edge, and 0.38 higher in HSE06 (20 and 14% of G₀W₀'s gap). DD-PBE0's and HISS's differed from the RPA's by 2 and 4% of it (root mean squares), though their gaps are 19 and 23% wider. None of those was a one-electron level, or that of a hydroxyl's own search. Shallow forms may ionise in a larger cell. Nothing that this method gives for defects in this film has been checked against measurements. Against six measured amorphous oxides with Sn or Mg, HSE06's gaps were on average 31% too narrow, and HISS's and DD-PBE0's 12 and 15% off (root mean squares). What follows is of the same method in oxides of In, Ga and Zn alone. We found no measured thermodynamic level or formation energy of this defect in an amorphous film, so those and their trends with composition are unchecked. r²SCAN and HSE06 make H a shallow donor in crystalline ZnO, In₂O₃ and β-Ga₂O₃, as H or muonium is observed to be, while DD-PBE0 and HISS put its (+1/−1) level 0.3 eV under β-Ga₂O₃'s conduction edge. In dense amorphous InGaZnO₄ each method makes the lowest H⁺ stabler than the lowest H⁻ up to the conduction edge, in all eight cells, and in HSE06 no neutral atom was stable at any of 58 sites, as measured carriers and muons imply. A hydroxyl beside two trapped electrons, which was searched after that check, is stabler than the cell's lowest H⁺ at the edge in one of them in DD-PBE0 and HISS, and in none in r²SCAN or HSE06. With no bar set, H⁻'s filled level there (at the 50 or so sites where it stood out from the valence band) was on average 27% shallower in HSE06 than a measured state that grows with H but may be OH's, and 3 to 6% deeper in HISS and DD-PBE0. Five of hydrogen's harmonic wavenumbers in crystalline ZnO and In₂O₃ were 5.3% from measured ones in r²SCAN (root mean square, with the stretches' anharmonicity taken out), which just misses our bar of 5%. HSE06's gap of amorphous InGaZnO₄ is 21% under measured ones, and DD-PBE0's and HISS's are 8 to 9% over."}], "members": [{"member": "In₂O₃, in cells of 150 atoms, cooled at 30 K/ps", "note": "Over 15 of 18 sites, with a standard error of about 0.08. At 11 of those 15 sites it rests on a form that is shallow in r²SCAN, with a filled level over the conduction edge or within 0.3 eV of it, and half or more of such forms ionised in a larger cell of an In–Ga–Zn oxide.", "r²SCAN": 1.46, "HSE06": 1.35, "DD-PBE0": 1.09, "HISS": 1.05, "HSE06, relaxed": 1.3}, {"member": "In:W = 14:1, in cells of 156 atoms, cooled at 30 K/ps", "note": "Over 17 of 18 sites, with a standard error of about 0.04. At 13 of those 17 sites it rests on a form that is shallow in r²SCAN, with a filled level over the conduction edge or within 0.3 eV of it, and half or more of such forms ionised in a larger cell of an In–Ga–Zn oxide.", "r²SCAN": 0.97, "HSE06": 0.83, "DD-PBE0": 0.55, "HISS": 0.54, "HSE06, relaxed": 0.78}, {"member": "In:W = 5:1, in cells of 165 atoms, cooled at 30 K/ps", "note": "Over 16 of 18 sites, with a standard error of about 0.04. At 1 of those 16 sites it rests on a form that is shallow in r²SCAN, with a filled level over the conduction edge or within 0.3 eV of it, and half or more of such forms ionised in a larger cell of an In–Ga–Zn oxide.", "r²SCAN": 0.49, "HSE06": 0.33, "DD-PBE0": -0.01, "HISS": 0.08, "HSE06, relaxed": 0.29}], "agreement": {"margin": 0.11, "all methods": {"on_each_member's_sign": {"agree": 2, "disagree": 0, "too_close_to_tell": 1}, "on_each_pair's_order": {"agree": 3, "disagree": 0}}, "HSE06 against r²SCAN": {"on_each_member's_sign": {"agree": 3, "disagree": 0}, "on_each_pair's_order": {"agree": 3, "disagree": 0}, "mean_difference": -0.137, "mean_absolute_difference_as_percent_of_the_mean_size": 14.0, "mean_absolute_difference_in_changes_between_members_as_percent_of_their_mean_size": 5.2}, "DD-PBE0 against r²SCAN": {"on_each_member's_sign": {"agree": 2, "disagree": 0, "too_close_to_tell": 1}, "on_each_pair's_order": {"agree": 3, "disagree": 0}, "mean_difference": -0.43, "mean_absolute_difference_as_percent_of_the_mean_size": 44.2, "mean_absolute_difference_in_changes_between_members_as_percent_of_their_mean_size": 13.4}, "HISS against r²SCAN": {"on_each_member's_sign": {"agree": 2, "disagree": 0, "too_close_to_tell": 1}, "on_each_pair's_order": {"agree": 3, "disagree": 0}, "mean_difference": -0.417, "mean_absolute_difference_as_percent_of_the_mean_size": 42.8, "mean_absolute_difference_in_changes_between_members_as_percent_of_their_mean_size": 2.1}, "HSE06, relaxed against r²SCAN": {"on_each_member's_sign": {"agree": 3, "disagree": 0}, "on_each_pair's_order": {"agree": 3, "disagree": 0}, "mean_difference": -0.183, "mean_absolute_difference_as_percent_of_the_mean_size": 18.8, "mean_absolute_difference_in_changes_between_members_as_percent_of_their_mean_size": 4.1}}}, {"quantity": "the mean over sites of the formation energy at charge +1, in eV", "methods_and_checks": [{"for": ["In₂O₃, in cells of 150 atoms, cooled at 30 K/ps"], "about": "Plane-wave PAW DFT, in periodic amorphous cells of 52 to 72 metal atoms that a learned potential quenched and r²SCAN relaxed. r²SCAN found the structures, and the hybrids are single points there. DD-PBE0 has 1/ε∞ of exact exchange, and HISS is a double range-separated hybrid. \"HSE06, relaxed\" is no single point, but has each structure converged again in HSE06. At each charge DFT relaxed starting structures about the site, and for a full shell that stayed there a learned potential proposed more. The lowest form at the site was taken, which needn't be the lowest in the cell. Where hops were searched, it then settled, step by step, into any lower minimum that it reaches with its electrons kept, either over less than 0.2 eV or, if that minimum is no hop away, by a way no higher than its lowest hop. Values are for the settled form unless they say otherwise. H was searched throughout one sphere, of radius 3.5 Å about an O, so its forms lie at different places. At +1 it's a hydroxyl. At −1 it was searched as H⁻ on metal, and separately as a hydroxyl beside two electrons that metals trap within 4.2 Å of the H, and a level takes the lower of those in each method unless it says otherwise. That second search mostly began by drawing two metals together as the O between them made way, or by making room for a lone pair on any Sn, Sb or Ge. It had no learned potential, hops or settling, so how fast its form arises is unknown, and charge 0 wasn't started from it. A formation energy has the Fermi level at the conduction edge, counts O from ½O₂ and H from ½H₂ at rest, and has Kumagai and Oba's correction for a charge's images. A level (q/q′) is the Fermi level at which those charges tie. Levels are counted from the same method's conduction edge in the perfect cell, with its atoms at rest, so a negative one is in the gap and a positive one in the band. A site that has no such form, as one that traps nothing, has no value. Two sites of a cell that give the same values, as where they lead to one form, count once. The methods share their sites, so they can agree on a difference that is only the sites' scatter, and the margin is only about one standard error of a difference. A random sample of defects was repeated, across some tens of amorphous oxides of In or Sn with various other cations. From each method's conduction edge, 136 levels lay on average 0.53 eV higher in r²SCAN than in the RPA with G₀W₀'s edge, and 0.38 higher in HSE06 (20 and 14% of G₀W₀'s gap). DD-PBE0's and HISS's differed from the RPA's by 2 and 4% of it (root mean squares), though their gaps are 19 and 23% wider. None of those was a one-electron level, or that of a hydroxyl's own search. Shallow forms may ionise in a larger cell. Nothing that this method gives for defects in this film has been checked against measurements. Against six measured amorphous oxides with Sn or Mg, HSE06's gaps were on average 31% too narrow, and HISS's and DD-PBE0's 12 and 15% off (root mean squares). What follows is of the same method in oxides of In, Ga and Zn alone. We found no measured thermodynamic level or formation energy of this defect in an amorphous film, so those and their trends with composition are unchecked. r²SCAN and HSE06 make H a shallow donor in crystalline ZnO, In₂O₃ and β-Ga₂O₃, as H or muonium is observed to be, while DD-PBE0 and HISS put its (+1/−1) level 0.3 eV under β-Ga₂O₃'s conduction edge. In dense amorphous InGaZnO₄ each method makes the lowest H⁺ stabler than the lowest H⁻ up to the conduction edge, in all eight cells, and in HSE06 no neutral atom was stable at any of 58 sites, as measured carriers and muons imply. A hydroxyl beside two trapped electrons, which was searched after that check, is stabler than the cell's lowest H⁺ at the edge in one of them in DD-PBE0 and HISS, and in none in r²SCAN or HSE06. With no bar set, H⁻'s filled level there (at the 50 or so sites where it stood out from the valence band) was on average 27% shallower in HSE06 than a measured state that grows with H but may be OH's, and 3 to 6% deeper in HISS and DD-PBE0. Five of hydrogen's harmonic wavenumbers in crystalline ZnO and In₂O₃ were 5.3% from measured ones in r²SCAN (root mean square, with the stretches' anharmonicity taken out), which just misses our bar of 5%. HSE06's gap of amorphous InGaZnO₄ is 21% under measured ones, and DD-PBE0's and HISS's are 8 to 9% over."}, {"for": ["In:W = 14:1, in cells of 156 atoms, cooled at 30 K/ps", "In:W = 5:1, in cells of 165 atoms, cooled at 30 K/ps"], "about": "Plane-wave PAW DFT, in periodic amorphous cells of 52 to 72 metal atoms that a learned potential quenched and r²SCAN relaxed. r²SCAN found the structures, and the hybrids are single points there. DD-PBE0 has 1/ε∞ of exact exchange, and HISS is a double range-separated hybrid. \"HSE06, relaxed\" is no single point, but has each structure converged again in HSE06. At each charge DFT relaxed starting structures about the site, and for a full shell that stayed there a learned potential proposed more. The lowest form at the site was taken, which needn't be the lowest in the cell. Where hops were searched, it then settled, step by step, into any lower minimum that it reaches with its electrons kept, either over less than 0.2 eV or, if that minimum is no hop away, by a way no higher than its lowest hop. Values are for the settled form unless they say otherwise. No search was made for single electrons on one or two W ions, which r²SCAN may not hold. H was searched throughout one sphere, of radius 3.5 Å about an O, so its forms lie at different places. At +1 it's a hydroxyl. At −1 it was searched as H⁻ on metal, and separately as a hydroxyl beside two electrons that metals trap within 4.2 Å of the H, and a level takes the lower of those in each method unless it says otherwise. That second search mostly began by drawing two metals together as the O between them made way, or by making room for a lone pair on any Sn, Sb or Ge. It had no learned potential, hops or settling, so how fast its form arises is unknown, and charge 0 wasn't started from it. A formation energy has the Fermi level at the conduction edge, counts O from ½O₂ and H from ½H₂ at rest, and has Kumagai and Oba's correction for a charge's images. A level (q/q′) is the Fermi level at which those charges tie. Levels are counted from the same method's conduction edge in the perfect cell, with its atoms at rest, so a negative one is in the gap and a positive one in the band. A site that has no such form, as one that traps nothing, has no value. Two sites of a cell that give the same values, as where they lead to one form, count once. The methods share their sites, so they can agree on a difference that is only the sites' scatter, and the margin is only about one standard error of a difference. A random sample of defects was repeated, across some tens of amorphous oxides of In or Sn with various other cations. From each method's conduction edge, 136 levels lay on average 0.53 eV higher in r²SCAN than in the RPA with G₀W₀'s edge, and 0.38 higher in HSE06 (20 and 14% of G₀W₀'s gap). DD-PBE0's and HISS's differed from the RPA's by 2 and 4% of it (root mean squares), though their gaps are 19 and 23% wider. None of those was a one-electron level, or that of a hydroxyl's own search. Shallow forms may ionise in a larger cell. Nothing that this method gives for defects in this film has been checked against measurements. Against six measured amorphous oxides with Sn or Mg, HSE06's gaps were on average 31% too narrow, and HISS's and DD-PBE0's 12 and 15% off (root mean squares). What follows is of the same method in oxides of In, Ga and Zn alone. We found no measured thermodynamic level or formation energy of this defect in an amorphous film, so those and their trends with composition are unchecked. r²SCAN and HSE06 make H a shallow donor in crystalline ZnO, In₂O₃ and β-Ga₂O₃, as H or muonium is observed to be, while DD-PBE0 and HISS put its (+1/−1) level 0.3 eV under β-Ga₂O₃'s conduction edge. In dense amorphous InGaZnO₄ each method makes the lowest H⁺ stabler than the lowest H⁻ up to the conduction edge, in all eight cells, and in HSE06 no neutral atom was stable at any of 58 sites, as measured carriers and muons imply. A hydroxyl beside two trapped electrons, which was searched after that check, is stabler than the cell's lowest H⁺ at the edge in one of them in DD-PBE0 and HISS, and in none in r²SCAN or HSE06. With no bar set, H⁻'s filled level there (at the 50 or so sites where it stood out from the valence band) was on average 27% shallower in HSE06 than a measured state that grows with H but may be OH's, and 3 to 6% deeper in HISS and DD-PBE0. Five of hydrogen's harmonic wavenumbers in crystalline ZnO and In₂O₃ were 5.3% from measured ones in r²SCAN (root mean square, with the stretches' anharmonicity taken out), which just misses our bar of 5%. HSE06's gap of amorphous InGaZnO₄ is 21% under measured ones, and DD-PBE0's and HISS's are 8 to 9% over."}], "members": [{"member": "In₂O₃, in cells of 150 atoms, cooled at 30 K/ps", "note": "Over 17 of 18 sites, with a standard error of about 0.06.", "r²SCAN": -1.44, "HSE06": -1.35, "DD-PBE0": -1.09, "HISS": -1.0, "HSE06, relaxed": -1.32}, {"member": "In:W = 14:1, in cells of 156 atoms, cooled at 30 K/ps", "note": "Over 17 of 18 sites, with a standard error of about 0.06.", "r²SCAN": -1.11, "HSE06": -1.03, "DD-PBE0": -0.75, "HISS": -0.73, "HSE06, relaxed": -0.98}, {"member": "In:W = 5:1, in cells of 165 atoms, cooled at 30 K/ps", "note": "Over 18 of 18 sites, with a standard error of about 0.06.", "r²SCAN": -0.73, "HSE06": -0.59, "DD-PBE0": -0.24, "HISS": -0.3, "HSE06, relaxed": -0.55}], "agreement": {"margin": 0.09, "all methods": {"on_each_member's_sign": {"agree": 3, "disagree": 0}, "on_each_pair's_order": {"agree": 3, "disagree": 0}}, "HSE06 against r²SCAN": {"on_each_member's_sign": {"agree": 3, "disagree": 0}, "on_each_pair's_order": {"agree": 3, "disagree": 0}, "mean_difference": 0.103, "mean_absolute_difference_as_percent_of_the_mean_size": 9.5, "mean_absolute_difference_in_changes_between_members_as_percent_of_their_mean_size": 8.5}, "DD-PBE0 against r²SCAN": {"on_each_member's_sign": {"agree": 3, "disagree": 0}, "on_each_pair's_order": {"agree": 3, "disagree": 0}, "mean_difference": 0.4, "mean_absolute_difference_as_percent_of_the_mean_size": 36.6, "mean_absolute_difference_in_changes_between_members_as_percent_of_their_mean_size": 19.7}, "HISS against r²SCAN": {"on_each_member's_sign": {"agree": 3, "disagree": 0}, "on_each_pair's_order": {"agree": 3, "disagree": 0}, "mean_difference": 0.417, "mean_absolute_difference_as_percent_of_the_mean_size": 38.1, "mean_absolute_difference_in_changes_between_members_as_percent_of_their_mean_size": 8.5}, "HSE06, relaxed against r²SCAN": {"on_each_member's_sign": {"agree": 3, "disagree": 0}, "on_each_pair's_order": {"agree": 3, "disagree": 0}, "mean_difference": 0.143, "mean_absolute_difference_as_percent_of_the_mean_size": 13.1, "mean_absolute_difference_in_changes_between_members_as_percent_of_their_mean_size": 8.5}}}, {"quantity": "the mean over sites of the formation energy at charge −1, in eV", "methods_and_checks": [{"for": ["In₂O₃, in cells of 150 atoms, cooled at 30 K/ps"], "about": "Plane-wave PAW DFT, in periodic amorphous cells of 52 to 72 metal atoms that a learned potential quenched and r²SCAN relaxed. r²SCAN found the structures, and the hybrids are single points there. DD-PBE0 has 1/ε∞ of exact exchange, and HISS is a double range-separated hybrid. \"HSE06, relaxed\" is no single point, but has each structure converged again in HSE06. At each charge DFT relaxed starting structures about the site, and for a full shell that stayed there a learned potential proposed more. The lowest form at the site was taken, which needn't be the lowest in the cell. Where hops were searched, it then settled, step by step, into any lower minimum that it reaches with its electrons kept, either over less than 0.2 eV or, if that minimum is no hop away, by a way no higher than its lowest hop. Values are for the settled form unless they say otherwise. H was searched throughout one sphere, of radius 3.5 Å about an O, so its forms lie at different places. At +1 it's a hydroxyl. At −1 it was searched as H⁻ on metal, and separately as a hydroxyl beside two electrons that metals trap within 4.2 Å of the H, and a level takes the lower of those in each method unless it says otherwise. That second search mostly began by drawing two metals together as the O between them made way, or by making room for a lone pair on any Sn, Sb or Ge. It had no learned potential, hops or settling, so how fast its form arises is unknown, and charge 0 wasn't started from it. A formation energy has the Fermi level at the conduction edge, counts O from ½O₂ and H from ½H₂ at rest, and has Kumagai and Oba's correction for a charge's images. A level (q/q′) is the Fermi level at which those charges tie. Levels are counted from the same method's conduction edge in the perfect cell, with its atoms at rest, so a negative one is in the gap and a positive one in the band. A site that has no such form, as one that traps nothing, has no value. Two sites of a cell that give the same values, as where they lead to one form, count once. The methods share their sites, so they can agree on a difference that is only the sites' scatter, and the margin is only about one standard error of a difference. A random sample of defects was repeated, across some tens of amorphous oxides of In or Sn with various other cations. From each method's conduction edge, 136 levels lay on average 0.53 eV higher in r²SCAN than in the RPA with G₀W₀'s edge, and 0.38 higher in HSE06 (20 and 14% of G₀W₀'s gap). DD-PBE0's and HISS's differed from the RPA's by 2 and 4% of it (root mean squares), though their gaps are 19 and 23% wider. None of those was a one-electron level, or that of a hydroxyl's own search. Shallow forms may ionise in a larger cell. Nothing that this method gives for defects in this film has been checked against measurements. Against six measured amorphous oxides with Sn or Mg, HSE06's gaps were on average 31% too narrow, and HISS's and DD-PBE0's 12 and 15% off (root mean squares). What follows is of the same method in oxides of In, Ga and Zn alone. We found no measured thermodynamic level or formation energy of this defect in an amorphous film, so those and their trends with composition are unchecked. r²SCAN and HSE06 make H a shallow donor in crystalline ZnO, In₂O₃ and β-Ga₂O₃, as H or muonium is observed to be, while DD-PBE0 and HISS put its (+1/−1) level 0.3 eV under β-Ga₂O₃'s conduction edge. In dense amorphous InGaZnO₄ each method makes the lowest H⁺ stabler than the lowest H⁻ up to the conduction edge, in all eight cells, and in HSE06 no neutral atom was stable at any of 58 sites, as measured carriers and muons imply. A hydroxyl beside two trapped electrons, which was searched after that check, is stabler than the cell's lowest H⁺ at the edge in one of them in DD-PBE0 and HISS, and in none in r²SCAN or HSE06. With no bar set, H⁻'s filled level there (at the 50 or so sites where it stood out from the valence band) was on average 27% shallower in HSE06 than a measured state that grows with H but may be OH's, and 3 to 6% deeper in HISS and DD-PBE0. Five of hydrogen's harmonic wavenumbers in crystalline ZnO and In₂O₃ were 5.3% from measured ones in r²SCAN (root mean square, with the stretches' anharmonicity taken out), which just misses our bar of 5%. HSE06's gap of amorphous InGaZnO₄ is 21% under measured ones, and DD-PBE0's and HISS's are 8 to 9% over."}, {"for": ["In:W = 14:1, in cells of 156 atoms, cooled at 30 K/ps", "In:W = 5:1, in cells of 165 atoms, cooled at 30 K/ps"], "about": "Plane-wave PAW DFT, in periodic amorphous cells of 52 to 72 metal atoms that a learned potential quenched and r²SCAN relaxed. r²SCAN found the structures, and the hybrids are single points there. DD-PBE0 has 1/ε∞ of exact exchange, and HISS is a double range-separated hybrid. \"HSE06, relaxed\" is no single point, but has each structure converged again in HSE06. At each charge DFT relaxed starting structures about the site, and for a full shell that stayed there a learned potential proposed more. The lowest form at the site was taken, which needn't be the lowest in the cell. Where hops were searched, it then settled, step by step, into any lower minimum that it reaches with its electrons kept, either over less than 0.2 eV or, if that minimum is no hop away, by a way no higher than its lowest hop. Values are for the settled form unless they say otherwise. No search was made for single electrons on one or two W ions, which r²SCAN may not hold. H was searched throughout one sphere, of radius 3.5 Å about an O, so its forms lie at different places. At +1 it's a hydroxyl. At −1 it was searched as H⁻ on metal, and separately as a hydroxyl beside two electrons that metals trap within 4.2 Å of the H, and a level takes the lower of those in each method unless it says otherwise. That second search mostly began by drawing two metals together as the O between them made way, or by making room for a lone pair on any Sn, Sb or Ge. It had no learned potential, hops or settling, so how fast its form arises is unknown, and charge 0 wasn't started from it. A formation energy has the Fermi level at the conduction edge, counts O from ½O₂ and H from ½H₂ at rest, and has Kumagai and Oba's correction for a charge's images. A level (q/q′) is the Fermi level at which those charges tie. Levels are counted from the same method's conduction edge in the perfect cell, with its atoms at rest, so a negative one is in the gap and a positive one in the band. A site that has no such form, as one that traps nothing, has no value. Two sites of a cell that give the same values, as where they lead to one form, count once. The methods share their sites, so they can agree on a difference that is only the sites' scatter, and the margin is only about one standard error of a difference. A random sample of defects was repeated, across some tens of amorphous oxides of In or Sn with various other cations. From each method's conduction edge, 136 levels lay on average 0.53 eV higher in r²SCAN than in the RPA with G₀W₀'s edge, and 0.38 higher in HSE06 (20 and 14% of G₀W₀'s gap). DD-PBE0's and HISS's differed from the RPA's by 2 and 4% of it (root mean squares), though their gaps are 19 and 23% wider. None of those was a one-electron level, or that of a hydroxyl's own search. Shallow forms may ionise in a larger cell. Nothing that this method gives for defects in this film has been checked against measurements. Against six measured amorphous oxides with Sn or Mg, HSE06's gaps were on average 31% too narrow, and HISS's and DD-PBE0's 12 and 15% off (root mean squares). What follows is of the same method in oxides of In, Ga and Zn alone. We found no measured thermodynamic level or formation energy of this defect in an amorphous film, so those and their trends with composition are unchecked. r²SCAN and HSE06 make H a shallow donor in crystalline ZnO, In₂O₃ and β-Ga₂O₃, as H or muonium is observed to be, while DD-PBE0 and HISS put its (+1/−1) level 0.3 eV under β-Ga₂O₃'s conduction edge. In dense amorphous InGaZnO₄ each method makes the lowest H⁺ stabler than the lowest H⁻ up to the conduction edge, in all eight cells, and in HSE06 no neutral atom was stable at any of 58 sites, as measured carriers and muons imply. A hydroxyl beside two trapped electrons, which was searched after that check, is stabler than the cell's lowest H⁺ at the edge in one of them in DD-PBE0 and HISS, and in none in r²SCAN or HSE06. With no bar set, H⁻'s filled level there (at the 50 or so sites where it stood out from the valence band) was on average 27% shallower in HSE06 than a measured state that grows with H but may be OH's, and 3 to 6% deeper in HISS and DD-PBE0. Five of hydrogen's harmonic wavenumbers in crystalline ZnO and In₂O₃ were 5.3% from measured ones in r²SCAN (root mean square, with the stretches' anharmonicity taken out), which just misses our bar of 5%. HSE06's gap of amorphous InGaZnO₄ is 21% under measured ones, and DD-PBE0's and HISS's are 8 to 9% over."}], "members": [{"member": "In₂O₃, in cells of 150 atoms, cooled at 30 K/ps", "note": "Over 16 of 18 sites, with a standard error of about 0.17. At 11 of those 16 sites it rests on a form that is shallow in r²SCAN, with a filled level over the conduction edge or within 0.3 eV of it, and half or more of such forms ionised in a larger cell of an In–Ga–Zn oxide.", "r²SCAN": 1.44, "HSE06": 1.3, "DD-PBE0": 1.04, "HISS": 1.04, "HSE06, relaxed": 1.24}, {"member": "In:W = 14:1, in cells of 156 atoms, cooled at 30 K/ps", "note": "Over 18 of 18 sites, with a standard error of about 0.08. At 14 of those 18 sites it rests on a form that is shallow in r²SCAN, with a filled level over the conduction edge or within 0.3 eV of it, and half or more of such forms ionised in a larger cell of an In–Ga–Zn oxide.", "r²SCAN": 0.87, "HSE06": 0.65, "DD-PBE0": 0.38, "HISS": 0.36, "HSE06, relaxed": 0.6}, {"member": "In:W = 5:1, in cells of 165 atoms, cooled at 30 K/ps", "note": "Over 17 of 18 sites, with a standard error of about 0.07. At 1 of those 17 sites it rests on a form that is shallow in r²SCAN, with a filled level over the conduction edge or within 0.3 eV of it, and half or more of such forms ionised in a larger cell of an In–Ga–Zn oxide.", "r²SCAN": 0.26, "HSE06": 0.1, "DD-PBE0": -0.25, "HISS": -0.1, "HSE06, relaxed": 0.06}], "agreement": {"margin": 0.25, "all methods": {"on_each_member's_sign": {"agree": 2, "disagree": 0, "too_close_to_tell": 1}, "on_each_pair's_order": {"agree": 3, "disagree": 0}}, "HSE06 against r²SCAN": {"on_each_member's_sign": {"agree": 2, "disagree": 0, "too_close_to_tell": 1}, "on_each_pair's_order": {"agree": 3, "disagree": 0}, "mean_difference": -0.173, "mean_absolute_difference_as_percent_of_the_mean_size": 20.2, "mean_absolute_difference_in_changes_between_members_as_percent_of_their_mean_size": 6.8}, "DD-PBE0 against r²SCAN": {"on_each_member's_sign": {"agree": 2, "disagree": 0, "too_close_to_tell": 1}, "on_each_pair's_order": {"agree": 3, "disagree": 0}, "mean_difference": -0.467, "mean_absolute_difference_as_percent_of_the_mean_size": 54.5, "mean_absolute_difference_in_changes_between_members_as_percent_of_their_mean_size": 9.3}, "HISS against r²SCAN": {"on_each_member's_sign": {"agree": 2, "disagree": 0, "too_close_to_tell": 1}, "on_each_pair's_order": {"agree": 3, "disagree": 0}, "mean_difference": -0.423, "mean_absolute_difference_as_percent_of_the_mean_size": 49.4, "mean_absolute_difference_in_changes_between_members_as_percent_of_their_mean_size": 12.7}, "HSE06, relaxed against r²SCAN": {"on_each_member's_sign": {"agree": 2, "disagree": 0, "too_close_to_tell": 1}, "on_each_pair's_order": {"agree": 3, "disagree": 0}, "mean_difference": -0.223, "mean_absolute_difference_as_percent_of_the_mean_size": 26.1, "mean_absolute_difference_in_changes_between_members_as_percent_of_their_mean_size": 5.9}}}, {"quantity": "the mean over sites of the highest filled Kohn–Sham level with over 8% on H, where that is near or over the valence edge, at charge −1, from the conduction edge, in eV", "methods_and_checks": [{"for": ["In₂O₃, in cells of 150 atoms, cooled at 30 K/ps"], "about": "Plane-wave PAW DFT, in periodic amorphous cells of 52 to 72 metal atoms that a learned potential quenched and r²SCAN relaxed. r²SCAN found the structures, and the hybrids are single points there. DD-PBE0 has 1/ε∞ of exact exchange, and HISS is a double range-separated hybrid. \"HSE06, relaxed\" is no single point, but has each structure converged again in HSE06. At each charge DFT relaxed starting structures about the site, and for a full shell that stayed there a learned potential proposed more. The lowest form at the site was taken, which needn't be the lowest in the cell. Where hops were searched, it then settled, step by step, into any lower minimum that it reaches with its electrons kept, either over less than 0.2 eV or, if that minimum is no hop away, by a way no higher than its lowest hop. Values are for the settled form unless they say otherwise. H was searched throughout one sphere, of radius 3.5 Å about an O, so its forms lie at different places. At +1 it's a hydroxyl. At −1 it was searched as H⁻ on metal, and separately as a hydroxyl beside two electrons that metals trap within 4.2 Å of the H, and a level takes the lower of those in each method unless it says otherwise. That second search mostly began by drawing two metals together as the O between them made way, or by making room for a lone pair on any Sn, Sb or Ge. It had no learned potential, hops or settling, so how fast its form arises is unknown, and charge 0 wasn't started from it. A formation energy has the Fermi level at the conduction edge, counts O from ½O₂ and H from ½H₂ at rest, and has Kumagai and Oba's correction for a charge's images. A level (q/q′) is the Fermi level at which those charges tie. Levels are counted from the same method's conduction edge in the perfect cell, with its atoms at rest, so a negative one is in the gap and a positive one in the band. A site that has no such form, as one that traps nothing, has no value. Two sites of a cell that give the same values, as where they lead to one form, count once. The methods share their sites, so they can agree on a difference that is only the sites' scatter, and the margin is only about one standard error of a difference. A random sample of defects was repeated, across some tens of amorphous oxides of In or Sn with various other cations. From each method's conduction edge, 136 levels lay on average 0.53 eV higher in r²SCAN than in the RPA with G₀W₀'s edge, and 0.38 higher in HSE06 (20 and 14% of G₀W₀'s gap). DD-PBE0's and HISS's differed from the RPA's by 2 and 4% of it (root mean squares), though their gaps are 19 and 23% wider. None of those was a one-electron level, or that of a hydroxyl's own search. Shallow forms may ionise in a larger cell. Nothing that this method gives for defects in this film has been checked against measurements. Against six measured amorphous oxides with Sn or Mg, HSE06's gaps were on average 31% too narrow, and HISS's and DD-PBE0's 12 and 15% off (root mean squares). What follows is of the same method in oxides of In, Ga and Zn alone. We found no measured thermodynamic level or formation energy of this defect in an amorphous film, so those and their trends with composition are unchecked. r²SCAN and HSE06 make H a shallow donor in crystalline ZnO, In₂O₃ and β-Ga₂O₃, as H or muonium is observed to be, while DD-PBE0 and HISS put its (+1/−1) level 0.3 eV under β-Ga₂O₃'s conduction edge. In dense amorphous InGaZnO₄ each method makes the lowest H⁺ stabler than the lowest H⁻ up to the conduction edge, in all eight cells, and in HSE06 no neutral atom was stable at any of 58 sites, as measured carriers and muons imply. A hydroxyl beside two trapped electrons, which was searched after that check, is stabler than the cell's lowest H⁺ at the edge in one of them in DD-PBE0 and HISS, and in none in r²SCAN or HSE06. With no bar set, H⁻'s filled level there (at the 50 or so sites where it stood out from the valence band) was on average 27% shallower in HSE06 than a measured state that grows with H but may be OH's, and 3 to 6% deeper in HISS and DD-PBE0. Five of hydrogen's harmonic wavenumbers in crystalline ZnO and In₂O₃ were 5.3% from measured ones in r²SCAN (root mean square, with the stretches' anharmonicity taken out), which just misses our bar of 5%. HSE06's gap of amorphous InGaZnO₄ is 21% under measured ones, and DD-PBE0's and HISS's are 8 to 9% over."}, {"for": ["In:W = 14:1, in cells of 156 atoms, cooled at 30 K/ps", "In:W = 5:1, in cells of 165 atoms, cooled at 30 K/ps"], "about": "Plane-wave PAW DFT, in periodic amorphous cells of 52 to 72 metal atoms that a learned potential quenched and r²SCAN relaxed. r²SCAN found the structures, and the hybrids are single points there. DD-PBE0 has 1/ε∞ of exact exchange, and HISS is a double range-separated hybrid. \"HSE06, relaxed\" is no single point, but has each structure converged again in HSE06. At each charge DFT relaxed starting structures about the site, and for a full shell that stayed there a learned potential proposed more. The lowest form at the site was taken, which needn't be the lowest in the cell. Where hops were searched, it then settled, step by step, into any lower minimum that it reaches with its electrons kept, either over less than 0.2 eV or, if that minimum is no hop away, by a way no higher than its lowest hop. Values are for the settled form unless they say otherwise. No search was made for single electrons on one or two W ions, which r²SCAN may not hold. H was searched throughout one sphere, of radius 3.5 Å about an O, so its forms lie at different places. At +1 it's a hydroxyl. At −1 it was searched as H⁻ on metal, and separately as a hydroxyl beside two electrons that metals trap within 4.2 Å of the H, and a level takes the lower of those in each method unless it says otherwise. That second search mostly began by drawing two metals together as the O between them made way, or by making room for a lone pair on any Sn, Sb or Ge. It had no learned potential, hops or settling, so how fast its form arises is unknown, and charge 0 wasn't started from it. A formation energy has the Fermi level at the conduction edge, counts O from ½O₂ and H from ½H₂ at rest, and has Kumagai and Oba's correction for a charge's images. A level (q/q′) is the Fermi level at which those charges tie. Levels are counted from the same method's conduction edge in the perfect cell, with its atoms at rest, so a negative one is in the gap and a positive one in the band. A site that has no such form, as one that traps nothing, has no value. Two sites of a cell that give the same values, as where they lead to one form, count once. The methods share their sites, so they can agree on a difference that is only the sites' scatter, and the margin is only about one standard error of a difference. A random sample of defects was repeated, across some tens of amorphous oxides of In or Sn with various other cations. From each method's conduction edge, 136 levels lay on average 0.53 eV higher in r²SCAN than in the RPA with G₀W₀'s edge, and 0.38 higher in HSE06 (20 and 14% of G₀W₀'s gap). DD-PBE0's and HISS's differed from the RPA's by 2 and 4% of it (root mean squares), though their gaps are 19 and 23% wider. None of those was a one-electron level, or that of a hydroxyl's own search. Shallow forms may ionise in a larger cell. Nothing that this method gives for defects in this film has been checked against measurements. Against six measured amorphous oxides with Sn or Mg, HSE06's gaps were on average 31% too narrow, and HISS's and DD-PBE0's 12 and 15% off (root mean squares). What follows is of the same method in oxides of In, Ga and Zn alone. We found no measured thermodynamic level or formation energy of this defect in an amorphous film, so those and their trends with composition are unchecked. r²SCAN and HSE06 make H a shallow donor in crystalline ZnO, In₂O₃ and β-Ga₂O₃, as H or muonium is observed to be, while DD-PBE0 and HISS put its (+1/−1) level 0.3 eV under β-Ga₂O₃'s conduction edge. In dense amorphous InGaZnO₄ each method makes the lowest H⁺ stabler than the lowest H⁻ up to the conduction edge, in all eight cells, and in HSE06 no neutral atom was stable at any of 58 sites, as measured carriers and muons imply. A hydroxyl beside two trapped electrons, which was searched after that check, is stabler than the cell's lowest H⁺ at the edge in one of them in DD-PBE0 and HISS, and in none in r²SCAN or HSE06. With no bar set, H⁻'s filled level there (at the 50 or so sites where it stood out from the valence band) was on average 27% shallower in HSE06 than a measured state that grows with H but may be OH's, and 3 to 6% deeper in HISS and DD-PBE0. Five of hydrogen's harmonic wavenumbers in crystalline ZnO and In₂O₃ were 5.3% from measured ones in r²SCAN (root mean square, with the stretches' anharmonicity taken out), which just misses our bar of 5%. HSE06's gap of amorphous InGaZnO₄ is 21% under measured ones, and DD-PBE0's and HISS's are 8 to 9% over."}], "members": [{"member": "In₂O₃, in cells of 150 atoms, cooled at 30 K/ps", "note": "Over 16 of 18 sites, with a standard error of about 0.05. It leaves out any site whose level is buried in the valence band in one of these methods, and so may be too shallow.", "HSE06": -1.42, "DD-PBE0": -2.0, "HISS": -2.21, "HSE06, relaxed": -1.49}, {"member": "In:W = 14:1, in cells of 156 atoms, cooled at 30 K/ps", "note": "Over 13 of 18 sites, with a standard error of about 0.05. It leaves out any site whose level is buried in the valence band in one of these methods, and so may be too shallow.", "r²SCAN": -1.07, "HSE06": -1.87, "DD-PBE0": -2.47, "HISS": -2.67, "HSE06, relaxed": -1.95}, {"member": "In:W = 5:1, in cells of 165 atoms, cooled at 30 K/ps", "note": "Over 15 of 18 sites, with a standard error of about 0.06. It leaves out any site whose level is buried in the valence band in one of these methods, and so may be too shallow.", "HSE06": -2.49, "DD-PBE0": -3.26, "HISS": -3.28, "HSE06, relaxed": -2.53}], "agreement": {"margin": 0.08, "all methods": {"on_each_member's_sign": {"agree": 3, "disagree": 0}, "on_each_pair's_order": {"agree": 3, "disagree": 0}}, "DD-PBE0 against HSE06": {"on_each_member's_sign": {"agree": 3, "disagree": 0}, "on_each_pair's_order": {"agree": 3, "disagree": 0}, "mean_difference": -0.65, "mean_absolute_difference_as_percent_of_the_mean_size": 33.7, "mean_absolute_difference_in_changes_between_members_as_percent_of_their_mean_size": 17.8}, "HISS against HSE06": {"on_each_member's_sign": {"agree": 3, "disagree": 0}, "on_each_pair's_order": {"agree": 3, "disagree": 0}, "mean_difference": -0.793, "mean_absolute_difference_as_percent_of_the_mean_size": 41.2, "mean_absolute_difference_in_changes_between_members_as_percent_of_their_mean_size": 0.9}, "HSE06, relaxed against HSE06": {"on_each_member's_sign": {"agree": 3, "disagree": 0}, "on_each_pair's_order": {"agree": 3, "disagree": 0}, "mean_difference": -0.0633, "mean_absolute_difference_as_percent_of_the_mean_size": 3.3, "mean_absolute_difference_in_changes_between_members_as_percent_of_their_mean_size": 3.7}}}, {"quantity": "the mean over sites of the trapped electrons' Kohn–Sham level, where it's the highest filled one, at charge −1, from the conduction edge, in eV", "methods_and_checks": [{"for": ["In₂O₃, in cells of 150 atoms, cooled at 30 K/ps"], "about": "Plane-wave PAW DFT, in periodic amorphous cells of 52 to 72 metal atoms that a learned potential quenched and r²SCAN relaxed. r²SCAN found the structures, and the hybrids are single points there. DD-PBE0 has 1/ε∞ of exact exchange, and HISS is a double range-separated hybrid. \"HSE06, relaxed\" is no single point, but has each structure converged again in HSE06. At each charge DFT relaxed starting structures about the site, and for a full shell that stayed there a learned potential proposed more. The lowest form at the site was taken, which needn't be the lowest in the cell. Where hops were searched, it then settled, step by step, into any lower minimum that it reaches with its electrons kept, either over less than 0.2 eV or, if that minimum is no hop away, by a way no higher than its lowest hop. Values are for the settled form unless they say otherwise. H was searched throughout one sphere, of radius 3.5 Å about an O, so its forms lie at different places. At +1 it's a hydroxyl. At −1 it was searched as H⁻ on metal, and separately as a hydroxyl beside two electrons that metals trap within 4.2 Å of the H, and a level takes the lower of those in each method unless it says otherwise. That second search mostly began by drawing two metals together as the O between them made way, or by making room for a lone pair on any Sn, Sb or Ge. It had no learned potential, hops or settling, so how fast its form arises is unknown, and charge 0 wasn't started from it. A formation energy has the Fermi level at the conduction edge, counts O from ½O₂ and H from ½H₂ at rest, and has Kumagai and Oba's correction for a charge's images. A level (q/q′) is the Fermi level at which those charges tie. Levels are counted from the same method's conduction edge in the perfect cell, with its atoms at rest, so a negative one is in the gap and a positive one in the band. A site that has no such form, as one that traps nothing, has no value. Two sites of a cell that give the same values, as where they lead to one form, count once. The methods share their sites, so they can agree on a difference that is only the sites' scatter, and the margin is only about one standard error of a difference. A random sample of defects was repeated, across some tens of amorphous oxides of In or Sn with various other cations. From each method's conduction edge, 136 levels lay on average 0.53 eV higher in r²SCAN than in the RPA with G₀W₀'s edge, and 0.38 higher in HSE06 (20 and 14% of G₀W₀'s gap). DD-PBE0's and HISS's differed from the RPA's by 2 and 4% of it (root mean squares), though their gaps are 19 and 23% wider. None of those was a one-electron level, or that of a hydroxyl's own search. Shallow forms may ionise in a larger cell. Nothing that this method gives for defects in this film has been checked against measurements. Against six measured amorphous oxides with Sn or Mg, HSE06's gaps were on average 31% too narrow, and HISS's and DD-PBE0's 12 and 15% off (root mean squares). What follows is of the same method in oxides of In, Ga and Zn alone. We found no measured thermodynamic level or formation energy of this defect in an amorphous film, so those and their trends with composition are unchecked. r²SCAN and HSE06 make H a shallow donor in crystalline ZnO, In₂O₃ and β-Ga₂O₃, as H or muonium is observed to be, while DD-PBE0 and HISS put its (+1/−1) level 0.3 eV under β-Ga₂O₃'s conduction edge. In dense amorphous InGaZnO₄ each method makes the lowest H⁺ stabler than the lowest H⁻ up to the conduction edge, in all eight cells, and in HSE06 no neutral atom was stable at any of 58 sites, as measured carriers and muons imply. A hydroxyl beside two trapped electrons, which was searched after that check, is stabler than the cell's lowest H⁺ at the edge in one of them in DD-PBE0 and HISS, and in none in r²SCAN or HSE06. With no bar set, H⁻'s filled level there (at the 50 or so sites where it stood out from the valence band) was on average 27% shallower in HSE06 than a measured state that grows with H but may be OH's, and 3 to 6% deeper in HISS and DD-PBE0. Five of hydrogen's harmonic wavenumbers in crystalline ZnO and In₂O₃ were 5.3% from measured ones in r²SCAN (root mean square, with the stretches' anharmonicity taken out), which just misses our bar of 5%. HSE06's gap of amorphous InGaZnO₄ is 21% under measured ones, and DD-PBE0's and HISS's are 8 to 9% over."}, {"for": ["In:W = 14:1, in cells of 156 atoms, cooled at 30 K/ps", "In:W = 5:1, in cells of 165 atoms, cooled at 30 K/ps"], "about": "Plane-wave PAW DFT, in periodic amorphous cells of 52 to 72 metal atoms that a learned potential quenched and r²SCAN relaxed. r²SCAN found the structures, and the hybrids are single points there. DD-PBE0 has 1/ε∞ of exact exchange, and HISS is a double range-separated hybrid. \"HSE06, relaxed\" is no single point, but has each structure converged again in HSE06. At each charge DFT relaxed starting structures about the site, and for a full shell that stayed there a learned potential proposed more. The lowest form at the site was taken, which needn't be the lowest in the cell. Where hops were searched, it then settled, step by step, into any lower minimum that it reaches with its electrons kept, either over less than 0.2 eV or, if that minimum is no hop away, by a way no higher than its lowest hop. Values are for the settled form unless they say otherwise. No search was made for single electrons on one or two W ions, which r²SCAN may not hold. H was searched throughout one sphere, of radius 3.5 Å about an O, so its forms lie at different places. At +1 it's a hydroxyl. At −1 it was searched as H⁻ on metal, and separately as a hydroxyl beside two electrons that metals trap within 4.2 Å of the H, and a level takes the lower of those in each method unless it says otherwise. That second search mostly began by drawing two metals together as the O between them made way, or by making room for a lone pair on any Sn, Sb or Ge. It had no learned potential, hops or settling, so how fast its form arises is unknown, and charge 0 wasn't started from it. A formation energy has the Fermi level at the conduction edge, counts O from ½O₂ and H from ½H₂ at rest, and has Kumagai and Oba's correction for a charge's images. A level (q/q′) is the Fermi level at which those charges tie. Levels are counted from the same method's conduction edge in the perfect cell, with its atoms at rest, so a negative one is in the gap and a positive one in the band. A site that has no such form, as one that traps nothing, has no value. Two sites of a cell that give the same values, as where they lead to one form, count once. The methods share their sites, so they can agree on a difference that is only the sites' scatter, and the margin is only about one standard error of a difference. A random sample of defects was repeated, across some tens of amorphous oxides of In or Sn with various other cations. From each method's conduction edge, 136 levels lay on average 0.53 eV higher in r²SCAN than in the RPA with G₀W₀'s edge, and 0.38 higher in HSE06 (20 and 14% of G₀W₀'s gap). DD-PBE0's and HISS's differed from the RPA's by 2 and 4% of it (root mean squares), though their gaps are 19 and 23% wider. None of those was a one-electron level, or that of a hydroxyl's own search. Shallow forms may ionise in a larger cell. Nothing that this method gives for defects in this film has been checked against measurements. Against six measured amorphous oxides with Sn or Mg, HSE06's gaps were on average 31% too narrow, and HISS's and DD-PBE0's 12 and 15% off (root mean squares). What follows is of the same method in oxides of In, Ga and Zn alone. We found no measured thermodynamic level or formation energy of this defect in an amorphous film, so those and their trends with composition are unchecked. r²SCAN and HSE06 make H a shallow donor in crystalline ZnO, In₂O₃ and β-Ga₂O₃, as H or muonium is observed to be, while DD-PBE0 and HISS put its (+1/−1) level 0.3 eV under β-Ga₂O₃'s conduction edge. In dense amorphous InGaZnO₄ each method makes the lowest H⁺ stabler than the lowest H⁻ up to the conduction edge, in all eight cells, and in HSE06 no neutral atom was stable at any of 58 sites, as measured carriers and muons imply. A hydroxyl beside two trapped electrons, which was searched after that check, is stabler than the cell's lowest H⁺ at the edge in one of them in DD-PBE0 and HISS, and in none in r²SCAN or HSE06. With no bar set, H⁻'s filled level there (at the 50 or so sites where it stood out from the valence band) was on average 27% shallower in HSE06 than a measured state that grows with H but may be OH's, and 3 to 6% deeper in HISS and DD-PBE0. Five of hydrogen's harmonic wavenumbers in crystalline ZnO and In₂O₃ were 5.3% from measured ones in r²SCAN (root mean square, with the stretches' anharmonicity taken out), which just misses our bar of 5%. HSE06's gap of amorphous InGaZnO₄ is 21% under measured ones, and DD-PBE0's and HISS's are 8 to 9% over."}], "members": [{"member": "In₂O₃, in cells of 150 atoms, cooled at 30 K/ps", "note": "Over 16 of 18 sites, with a standard error of about 0.07. It leaves out any site whose level is buried in the valence band in one of these methods, and so may be too shallow. At 15 of those 16 sites it rests on a form that is shallow in r²SCAN, with a filled level over the conduction edge or within 0.3 eV of it, and half or more of such forms ionised in a larger cell of an In–Ga–Zn oxide.", "r²SCAN": 0.03, "HSE06": -0.4, "DD-PBE0": -0.96, "HISS": -0.86, "HSE06, relaxed": -0.57}, {"member": "In:W = 14:1, in cells of 156 atoms, cooled at 30 K/ps", "note": "Over 18 of 18 sites, with a standard error of about 0.09. It leaves out any site whose level is buried in the valence band in one of these methods, and so may be too shallow. At 14 of those 18 sites it rests on a form that is shallow in r²SCAN, with a filled level over the conduction edge or within 0.3 eV of it, and half or more of such forms ionised in a larger cell of an In–Ga–Zn oxide.", "r²SCAN": -0.16, "HSE06": -0.6, "DD-PBE0": -1.18, "HISS": -1.04, "HSE06, relaxed": -0.8}, {"member": "In:W = 5:1, in cells of 165 atoms, cooled at 30 K/ps", "note": "Over 17 of 18 sites, with a standard error of about 0.08. It leaves out any site whose level is buried in the valence band in one of these methods, and so may be too shallow. At 1 of those 17 sites it rests on a form that is shallow in r²SCAN, with a filled level over the conduction edge or within 0.3 eV of it, and half or more of such forms ionised in a larger cell of an In–Ga–Zn oxide.", "r²SCAN": -0.85, "HSE06": -1.42, "DD-PBE0": -2.15, "HISS": -1.9, "HSE06, relaxed": -1.5}], "agreement": {"margin": 0.13, "all methods": {"on_each_member's_sign": {"agree": 2, "disagree": 0, "too_close_to_tell": 1}, "on_each_pair's_order": {"agree": 3, "disagree": 0}}, "HSE06 against r²SCAN": {"on_each_member's_sign": {"agree": 2, "disagree": 0, "too_close_to_tell": 1}, "on_each_pair's_order": {"agree": 3, "disagree": 0}, "mean_difference": -0.48, "mean_absolute_difference_as_percent_of_the_mean_size": 138.5, "mean_absolute_difference_in_changes_between_members_as_percent_of_their_mean_size": 15.9}, "DD-PBE0 against r²SCAN": {"on_each_member's_sign": {"agree": 2, "disagree": 0, "too_close_to_tell": 1}, "on_each_pair's_order": {"agree": 3, "disagree": 0}, "mean_difference": -1.1, "mean_absolute_difference_as_percent_of_the_mean_size": 318.3, "mean_absolute_difference_in_changes_between_members_as_percent_of_their_mean_size": 35.2}, "HISS against r²SCAN": {"on_each_member's_sign": {"agree": 2, "disagree": 0, "too_close_to_tell": 1}, "on_each_pair's_order": {"agree": 3, "disagree": 0}, "mean_difference": -0.94, "mean_absolute_difference_as_percent_of_the_mean_size": 271.2, "mean_absolute_difference_in_changes_between_members_as_percent_of_their_mean_size": 19.3}, "HSE06, relaxed against r²SCAN": {"on_each_member's_sign": {"agree": 2, "disagree": 0, "too_close_to_tell": 1}, "on_each_pair's_order": {"agree": 3, "disagree": 0}, "mean_difference": -0.63, "mean_absolute_difference_as_percent_of_the_mean_size": 181.7, "mean_absolute_difference_in_changes_between_members_as_percent_of_their_mean_size": 5.7}}}, {"quantity": "the mean over sites of the level (+1/−1) from the conduction edge with H⁻ alone at −1, in eV", "methods_and_checks": [{"for": ["In₂O₃, in cells of 150 atoms, cooled at 30 K/ps"], "about": "Plane-wave PAW DFT, in periodic amorphous cells of 52 to 72 metal atoms that a learned potential quenched and r²SCAN relaxed. r²SCAN found the structures, and the hybrids are single points there. DD-PBE0 has 1/ε∞ of exact exchange, and HISS is a double range-separated hybrid. \"HSE06, relaxed\" is no single point, but has each structure converged again in HSE06. At each charge DFT relaxed starting structures about the site, and for a full shell that stayed there a learned potential proposed more. The lowest form at the site was taken, which needn't be the lowest in the cell. Where hops were searched, it then settled, step by step, into any lower minimum that it reaches with its electrons kept, either over less than 0.2 eV or, if that minimum is no hop away, by a way no higher than its lowest hop. Values are for the settled form unless they say otherwise. H was searched throughout one sphere, of radius 3.5 Å about an O, so its forms lie at different places. At +1 it's a hydroxyl. At −1 it was searched as H⁻ on metal, and separately as a hydroxyl beside two electrons that metals trap within 4.2 Å of the H, and a level takes the lower of those in each method unless it says otherwise. That second search mostly began by drawing two metals together as the O between them made way, or by making room for a lone pair on any Sn, Sb or Ge. It had no learned potential, hops or settling, so how fast its form arises is unknown, and charge 0 wasn't started from it. A formation energy has the Fermi level at the conduction edge, counts O from ½O₂ and H from ½H₂ at rest, and has Kumagai and Oba's correction for a charge's images. A level (q/q′) is the Fermi level at which those charges tie. Levels are counted from the same method's conduction edge in the perfect cell, with its atoms at rest, so a negative one is in the gap and a positive one in the band. A site that has no such form, as one that traps nothing, has no value. Two sites of a cell that give the same values, as where they lead to one form, count once. The methods share their sites, so they can agree on a difference that is only the sites' scatter, and the margin is only about one standard error of a difference. A random sample of defects was repeated, across some tens of amorphous oxides of In or Sn with various other cations. From each method's conduction edge, 136 levels lay on average 0.53 eV higher in r²SCAN than in the RPA with G₀W₀'s edge, and 0.38 higher in HSE06 (20 and 14% of G₀W₀'s gap). DD-PBE0's and HISS's differed from the RPA's by 2 and 4% of it (root mean squares), though their gaps are 19 and 23% wider. None of those was a one-electron level, or that of a hydroxyl's own search. Shallow forms may ionise in a larger cell. Nothing that this method gives for defects in this film has been checked against measurements. Against six measured amorphous oxides with Sn or Mg, HSE06's gaps were on average 31% too narrow, and HISS's and DD-PBE0's 12 and 15% off (root mean squares). What follows is of the same method in oxides of In, Ga and Zn alone. We found no measured thermodynamic level or formation energy of this defect in an amorphous film, so those and their trends with composition are unchecked. r²SCAN and HSE06 make H a shallow donor in crystalline ZnO, In₂O₃ and β-Ga₂O₃, as H or muonium is observed to be, while DD-PBE0 and HISS put its (+1/−1) level 0.3 eV under β-Ga₂O₃'s conduction edge. In dense amorphous InGaZnO₄ each method makes the lowest H⁺ stabler than the lowest H⁻ up to the conduction edge, in all eight cells, and in HSE06 no neutral atom was stable at any of 58 sites, as measured carriers and muons imply. A hydroxyl beside two trapped electrons, which was searched after that check, is stabler than the cell's lowest H⁺ at the edge in one of them in DD-PBE0 and HISS, and in none in r²SCAN or HSE06. With no bar set, H⁻'s filled level there (at the 50 or so sites where it stood out from the valence band) was on average 27% shallower in HSE06 than a measured state that grows with H but may be OH's, and 3 to 6% deeper in HISS and DD-PBE0. Five of hydrogen's harmonic wavenumbers in crystalline ZnO and In₂O₃ were 5.3% from measured ones in r²SCAN (root mean square, with the stretches' anharmonicity taken out), which just misses our bar of 5%. HSE06's gap of amorphous InGaZnO₄ is 21% under measured ones, and DD-PBE0's and HISS's are 8 to 9% over."}, {"for": ["In:W = 14:1, in cells of 156 atoms, cooled at 30 K/ps", "In:W = 5:1, in cells of 165 atoms, cooled at 30 K/ps"], "about": "Plane-wave PAW DFT, in periodic amorphous cells of 52 to 72 metal atoms that a learned potential quenched and r²SCAN relaxed. r²SCAN found the structures, and the hybrids are single points there. DD-PBE0 has 1/ε∞ of exact exchange, and HISS is a double range-separated hybrid. \"HSE06, relaxed\" is no single point, but has each structure converged again in HSE06. At each charge DFT relaxed starting structures about the site, and for a full shell that stayed there a learned potential proposed more. The lowest form at the site was taken, which needn't be the lowest in the cell. Where hops were searched, it then settled, step by step, into any lower minimum that it reaches with its electrons kept, either over less than 0.2 eV or, if that minimum is no hop away, by a way no higher than its lowest hop. Values are for the settled form unless they say otherwise. No search was made for single electrons on one or two W ions, which r²SCAN may not hold. H was searched throughout one sphere, of radius 3.5 Å about an O, so its forms lie at different places. At +1 it's a hydroxyl. At −1 it was searched as H⁻ on metal, and separately as a hydroxyl beside two electrons that metals trap within 4.2 Å of the H, and a level takes the lower of those in each method unless it says otherwise. That second search mostly began by drawing two metals together as the O between them made way, or by making room for a lone pair on any Sn, Sb or Ge. It had no learned potential, hops or settling, so how fast its form arises is unknown, and charge 0 wasn't started from it. A formation energy has the Fermi level at the conduction edge, counts O from ½O₂ and H from ½H₂ at rest, and has Kumagai and Oba's correction for a charge's images. A level (q/q′) is the Fermi level at which those charges tie. Levels are counted from the same method's conduction edge in the perfect cell, with its atoms at rest, so a negative one is in the gap and a positive one in the band. A site that has no such form, as one that traps nothing, has no value. Two sites of a cell that give the same values, as where they lead to one form, count once. The methods share their sites, so they can agree on a difference that is only the sites' scatter, and the margin is only about one standard error of a difference. A random sample of defects was repeated, across some tens of amorphous oxides of In or Sn with various other cations. From each method's conduction edge, 136 levels lay on average 0.53 eV higher in r²SCAN than in the RPA with G₀W₀'s edge, and 0.38 higher in HSE06 (20 and 14% of G₀W₀'s gap). DD-PBE0's and HISS's differed from the RPA's by 2 and 4% of it (root mean squares), though their gaps are 19 and 23% wider. None of those was a one-electron level, or that of a hydroxyl's own search. Shallow forms may ionise in a larger cell. Nothing that this method gives for defects in this film has been checked against measurements. Against six measured amorphous oxides with Sn or Mg, HSE06's gaps were on average 31% too narrow, and HISS's and DD-PBE0's 12 and 15% off (root mean squares). What follows is of the same method in oxides of In, Ga and Zn alone. We found no measured thermodynamic level or formation energy of this defect in an amorphous film, so those and their trends with composition are unchecked. r²SCAN and HSE06 make H a shallow donor in crystalline ZnO, In₂O₃ and β-Ga₂O₃, as H or muonium is observed to be, while DD-PBE0 and HISS put its (+1/−1) level 0.3 eV under β-Ga₂O₃'s conduction edge. In dense amorphous InGaZnO₄ each method makes the lowest H⁺ stabler than the lowest H⁻ up to the conduction edge, in all eight cells, and in HSE06 no neutral atom was stable at any of 58 sites, as measured carriers and muons imply. A hydroxyl beside two trapped electrons, which was searched after that check, is stabler than the cell's lowest H⁺ at the edge in one of them in DD-PBE0 and HISS, and in none in r²SCAN or HSE06. With no bar set, H⁻'s filled level there (at the 50 or so sites where it stood out from the valence band) was on average 27% shallower in HSE06 than a measured state that grows with H but may be OH's, and 3 to 6% deeper in HISS and DD-PBE0. Five of hydrogen's harmonic wavenumbers in crystalline ZnO and In₂O₃ were 5.3% from measured ones in r²SCAN (root mean square, with the stretches' anharmonicity taken out), which just misses our bar of 5%. HSE06's gap of amorphous InGaZnO₄ is 21% under measured ones, and DD-PBE0's and HISS's are 8 to 9% over."}], "members": [{"member": "In₂O₃, in cells of 150 atoms, cooled at 30 K/ps", "note": "Over 16 of 18 sites, with a standard error of about 0.05.", "r²SCAN": 1.66, "HSE06": 1.56, "DD-PBE0": 1.3, "HISS": 1.18, "HSE06, relaxed": 1.52}, {"member": "In:W = 14:1, in cells of 156 atoms, cooled at 30 K/ps", "note": "Over 15 of 18 sites, with a standard error of about 0.05.", "r²SCAN": 1.27, "HSE06": 1.17, "DD-PBE0": 0.89, "HISS": 0.8, "HSE06, relaxed": 1.12}, {"member": "In:W = 5:1, in cells of 165 atoms, cooled at 30 K/ps", "note": "Over 17 of 18 sites, with a standard error of about 0.05.", "r²SCAN": 0.88, "HSE06": 0.76, "DD-PBE0": 0.41, "HISS": 0.45, "HSE06, relaxed": 0.72}], "agreement": {"margin": 0.07, "all methods": {"on_each_member's_sign": {"agree": 3, "disagree": 0}, "on_each_pair's_order": {"agree": 3, "disagree": 0}}, "HSE06 against r²SCAN": {"on_each_member's_sign": {"agree": 3, "disagree": 0}, "on_each_pair's_order": {"agree": 3, "disagree": 0}, "mean_difference": -0.107, "mean_absolute_difference_as_percent_of_the_mean_size": 8.4, "mean_absolute_difference_in_changes_between_members_as_percent_of_their_mean_size": 2.6}, "DD-PBE0 against r²SCAN": {"on_each_member's_sign": {"agree": 3, "disagree": 0}, "on_each_pair's_order": {"agree": 3, "disagree": 0}, "mean_difference": -0.403, "mean_absolute_difference_as_percent_of_the_mean_size": 31.8, "mean_absolute_difference_in_changes_between_members_as_percent_of_their_mean_size": 14.1}, "HISS against r²SCAN": {"on_each_member's_sign": {"agree": 3, "disagree": 0}, "on_each_pair's_order": {"agree": 3, "disagree": 0}, "mean_difference": -0.46, "mean_absolute_difference_as_percent_of_the_mean_size": 36.2, "mean_absolute_difference_in_changes_between_members_as_percent_of_their_mean_size": 6.4}, "HSE06, relaxed against r²SCAN": {"on_each_member's_sign": {"agree": 3, "disagree": 0}, "on_each_pair's_order": {"agree": 3, "disagree": 0}, "mean_difference": -0.15, "mean_absolute_difference_as_percent_of_the_mean_size": 11.8, "mean_absolute_difference_in_changes_between_members_as_percent_of_their_mean_size": 2.6}}}, {"quantity": "the mean over sites of the formation energy at charge −1 with H⁻ alone, in eV", "methods_and_checks": [{"for": ["In₂O₃, in cells of 150 atoms, cooled at 30 K/ps"], "about": "Plane-wave PAW DFT, in periodic amorphous cells of 52 to 72 metal atoms that a learned potential quenched and r²SCAN relaxed. r²SCAN found the structures, and the hybrids are single points there. DD-PBE0 has 1/ε∞ of exact exchange, and HISS is a double range-separated hybrid. \"HSE06, relaxed\" is no single point, but has each structure converged again in HSE06. At each charge DFT relaxed starting structures about the site, and for a full shell that stayed there a learned potential proposed more. The lowest form at the site was taken, which needn't be the lowest in the cell. Where hops were searched, it then settled, step by step, into any lower minimum that it reaches with its electrons kept, either over less than 0.2 eV or, if that minimum is no hop away, by a way no higher than its lowest hop. Values are for the settled form unless they say otherwise. H was searched throughout one sphere, of radius 3.5 Å about an O, so its forms lie at different places. At +1 it's a hydroxyl. At −1 it was searched as H⁻ on metal, and separately as a hydroxyl beside two electrons that metals trap within 4.2 Å of the H, and a level takes the lower of those in each method unless it says otherwise. That second search mostly began by drawing two metals together as the O between them made way, or by making room for a lone pair on any Sn, Sb or Ge. It had no learned potential, hops or settling, so how fast its form arises is unknown, and charge 0 wasn't started from it. A formation energy has the Fermi level at the conduction edge, counts O from ½O₂ and H from ½H₂ at rest, and has Kumagai and Oba's correction for a charge's images. A level (q/q′) is the Fermi level at which those charges tie. Levels are counted from the same method's conduction edge in the perfect cell, with its atoms at rest, so a negative one is in the gap and a positive one in the band. A site that has no such form, as one that traps nothing, has no value. Two sites of a cell that give the same values, as where they lead to one form, count once. The methods share their sites, so they can agree on a difference that is only the sites' scatter, and the margin is only about one standard error of a difference. A random sample of defects was repeated, across some tens of amorphous oxides of In or Sn with various other cations. From each method's conduction edge, 136 levels lay on average 0.53 eV higher in r²SCAN than in the RPA with G₀W₀'s edge, and 0.38 higher in HSE06 (20 and 14% of G₀W₀'s gap). DD-PBE0's and HISS's differed from the RPA's by 2 and 4% of it (root mean squares), though their gaps are 19 and 23% wider. None of those was a one-electron level, or that of a hydroxyl's own search. Shallow forms may ionise in a larger cell. Nothing that this method gives for defects in this film has been checked against measurements. Against six measured amorphous oxides with Sn or Mg, HSE06's gaps were on average 31% too narrow, and HISS's and DD-PBE0's 12 and 15% off (root mean squares). What follows is of the same method in oxides of In, Ga and Zn alone. We found no measured thermodynamic level or formation energy of this defect in an amorphous film, so those and their trends with composition are unchecked. r²SCAN and HSE06 make H a shallow donor in crystalline ZnO, In₂O₃ and β-Ga₂O₃, as H or muonium is observed to be, while DD-PBE0 and HISS put its (+1/−1) level 0.3 eV under β-Ga₂O₃'s conduction edge. In dense amorphous InGaZnO₄ each method makes the lowest H⁺ stabler than the lowest H⁻ up to the conduction edge, in all eight cells, and in HSE06 no neutral atom was stable at any of 58 sites, as measured carriers and muons imply. A hydroxyl beside two trapped electrons, which was searched after that check, is stabler than the cell's lowest H⁺ at the edge in one of them in DD-PBE0 and HISS, and in none in r²SCAN or HSE06. With no bar set, H⁻'s filled level there (at the 50 or so sites where it stood out from the valence band) was on average 27% shallower in HSE06 than a measured state that grows with H but may be OH's, and 3 to 6% deeper in HISS and DD-PBE0. Five of hydrogen's harmonic wavenumbers in crystalline ZnO and In₂O₃ were 5.3% from measured ones in r²SCAN (root mean square, with the stretches' anharmonicity taken out), which just misses our bar of 5%. HSE06's gap of amorphous InGaZnO₄ is 21% under measured ones, and DD-PBE0's and HISS's are 8 to 9% over."}, {"for": ["In:W = 14:1, in cells of 156 atoms, cooled at 30 K/ps", "In:W = 5:1, in cells of 165 atoms, cooled at 30 K/ps"], "about": "Plane-wave PAW DFT, in periodic amorphous cells of 52 to 72 metal atoms that a learned potential quenched and r²SCAN relaxed. r²SCAN found the structures, and the hybrids are single points there. DD-PBE0 has 1/ε∞ of exact exchange, and HISS is a double range-separated hybrid. \"HSE06, relaxed\" is no single point, but has each structure converged again in HSE06. At each charge DFT relaxed starting structures about the site, and for a full shell that stayed there a learned potential proposed more. The lowest form at the site was taken, which needn't be the lowest in the cell. Where hops were searched, it then settled, step by step, into any lower minimum that it reaches with its electrons kept, either over less than 0.2 eV or, if that minimum is no hop away, by a way no higher than its lowest hop. Values are for the settled form unless they say otherwise. No search was made for single electrons on one or two W ions, which r²SCAN may not hold. H was searched throughout one sphere, of radius 3.5 Å about an O, so its forms lie at different places. At +1 it's a hydroxyl. At −1 it was searched as H⁻ on metal, and separately as a hydroxyl beside two electrons that metals trap within 4.2 Å of the H, and a level takes the lower of those in each method unless it says otherwise. That second search mostly began by drawing two metals together as the O between them made way, or by making room for a lone pair on any Sn, Sb or Ge. It had no learned potential, hops or settling, so how fast its form arises is unknown, and charge 0 wasn't started from it. A formation energy has the Fermi level at the conduction edge, counts O from ½O₂ and H from ½H₂ at rest, and has Kumagai and Oba's correction for a charge's images. A level (q/q′) is the Fermi level at which those charges tie. Levels are counted from the same method's conduction edge in the perfect cell, with its atoms at rest, so a negative one is in the gap and a positive one in the band. A site that has no such form, as one that traps nothing, has no value. Two sites of a cell that give the same values, as where they lead to one form, count once. The methods share their sites, so they can agree on a difference that is only the sites' scatter, and the margin is only about one standard error of a difference. A random sample of defects was repeated, across some tens of amorphous oxides of In or Sn with various other cations. From each method's conduction edge, 136 levels lay on average 0.53 eV higher in r²SCAN than in the RPA with G₀W₀'s edge, and 0.38 higher in HSE06 (20 and 14% of G₀W₀'s gap). DD-PBE0's and HISS's differed from the RPA's by 2 and 4% of it (root mean squares), though their gaps are 19 and 23% wider. None of those was a one-electron level, or that of a hydroxyl's own search. Shallow forms may ionise in a larger cell. Nothing that this method gives for defects in this film has been checked against measurements. Against six measured amorphous oxides with Sn or Mg, HSE06's gaps were on average 31% too narrow, and HISS's and DD-PBE0's 12 and 15% off (root mean squares). What follows is of the same method in oxides of In, Ga and Zn alone. We found no measured thermodynamic level or formation energy of this defect in an amorphous film, so those and their trends with composition are unchecked. r²SCAN and HSE06 make H a shallow donor in crystalline ZnO, In₂O₃ and β-Ga₂O₃, as H or muonium is observed to be, while DD-PBE0 and HISS put its (+1/−1) level 0.3 eV under β-Ga₂O₃'s conduction edge. In dense amorphous InGaZnO₄ each method makes the lowest H⁺ stabler than the lowest H⁻ up to the conduction edge, in all eight cells, and in HSE06 no neutral atom was stable at any of 58 sites, as measured carriers and muons imply. A hydroxyl beside two trapped electrons, which was searched after that check, is stabler than the cell's lowest H⁺ at the edge in one of them in DD-PBE0 and HISS, and in none in r²SCAN or HSE06. With no bar set, H⁻'s filled level there (at the 50 or so sites where it stood out from the valence band) was on average 27% shallower in HSE06 than a measured state that grows with H but may be OH's, and 3 to 6% deeper in HISS and DD-PBE0. Five of hydrogen's harmonic wavenumbers in crystalline ZnO and In₂O₃ were 5.3% from measured ones in r²SCAN (root mean square, with the stretches' anharmonicity taken out), which just misses our bar of 5%. HSE06's gap of amorphous InGaZnO₄ is 21% under measured ones, and DD-PBE0's and HISS's are 8 to 9% over."}], "members": [{"member": "In₂O₃, in cells of 150 atoms, cooled at 30 K/ps", "note": "Over 17 of 18 sites, with a standard error of about 0.09.", "r²SCAN": 1.9, "HSE06": 1.79, "DD-PBE0": 1.53, "HISS": 1.38, "HSE06, relaxed": 1.75}, {"member": "In:W = 14:1, in cells of 156 atoms, cooled at 30 K/ps", "note": "Over 16 of 18 sites, with a standard error of about 0.06.", "r²SCAN": 1.45, "HSE06": 1.32, "DD-PBE0": 1.04, "HISS": 0.89, "HSE06, relaxed": 1.28}, {"member": "In:W = 5:1, in cells of 165 atoms, cooled at 30 K/ps", "note": "Over 17 of 18 sites, with a standard error of about 0.07.", "r²SCAN": 1.02, "HSE06": 0.93, "DD-PBE0": 0.57, "HISS": 0.61, "HSE06, relaxed": 0.89}], "agreement": {"margin": 0.13, "all methods": {"on_each_member's_sign": {"agree": 3, "disagree": 0}, "on_each_pair's_order": {"agree": 3, "disagree": 0}}, "HSE06 against r²SCAN": {"on_each_member's_sign": {"agree": 3, "disagree": 0}, "on_each_pair's_order": {"agree": 3, "disagree": 0}, "mean_difference": -0.11, "mean_absolute_difference_as_percent_of_the_mean_size": 7.6, "mean_absolute_difference_in_changes_between_members_as_percent_of_their_mean_size": 4.5}, "DD-PBE0 against r²SCAN": {"on_each_member's_sign": {"agree": 3, "disagree": 0}, "on_each_pair's_order": {"agree": 3, "disagree": 0}, "mean_difference": -0.41, "mean_absolute_difference_as_percent_of_the_mean_size": 28.1, "mean_absolute_difference_in_changes_between_members_as_percent_of_their_mean_size": 9.1}, "HISS against r²SCAN": {"on_each_member's_sign": {"agree": 3, "disagree": 0}, "on_each_pair's_order": {"agree": 3, "disagree": 0}, "mean_difference": -0.497, "mean_absolute_difference_as_percent_of_the_mean_size": 34.1, "mean_absolute_difference_in_changes_between_members_as_percent_of_their_mean_size": 17.0}, "HSE06, relaxed against r²SCAN": {"on_each_member's_sign": {"agree": 3, "disagree": 0}, "on_each_pair's_order": {"agree": 3, "disagree": 0}, "mean_difference": -0.15, "mean_absolute_difference_as_percent_of_the_mean_size": 10.3, "mean_absolute_difference_in_changes_between_members_as_percent_of_their_mean_size": 4.5}}}, {"quantity": "the mean over sites of the energy at charge −1 of the hydroxyl beside trapped electrons, over H⁻'s, in eV", "methods_and_checks": [{"for": ["In₂O₃, in cells of 150 atoms, cooled at 30 K/ps"], "about": "Plane-wave PAW DFT, in periodic amorphous cells of 52 to 72 metal atoms that a learned potential quenched and r²SCAN relaxed. r²SCAN found the structures, and the hybrids are single points there. DD-PBE0 has 1/ε∞ of exact exchange, and HISS is a double range-separated hybrid. \"HSE06, relaxed\" is no single point, but has each structure converged again in HSE06. At each charge DFT relaxed starting structures about the site, and for a full shell that stayed there a learned potential proposed more. The lowest form at the site was taken, which needn't be the lowest in the cell. Where hops were searched, it then settled, step by step, into any lower minimum that it reaches with its electrons kept, either over less than 0.2 eV or, if that minimum is no hop away, by a way no higher than its lowest hop. Values are for the settled form unless they say otherwise. H was searched throughout one sphere, of radius 3.5 Å about an O, so its forms lie at different places. At +1 it's a hydroxyl. At −1 it was searched as H⁻ on metal, and separately as a hydroxyl beside two electrons that metals trap within 4.2 Å of the H, and a level takes the lower of those in each method unless it says otherwise. That second search mostly began by drawing two metals together as the O between them made way, or by making room for a lone pair on any Sn, Sb or Ge. It had no learned potential, hops or settling, so how fast its form arises is unknown, and charge 0 wasn't started from it. A formation energy has the Fermi level at the conduction edge, counts O from ½O₂ and H from ½H₂ at rest, and has Kumagai and Oba's correction for a charge's images. A level (q/q′) is the Fermi level at which those charges tie. Levels are counted from the same method's conduction edge in the perfect cell, with its atoms at rest, so a negative one is in the gap and a positive one in the band. A site that has no such form, as one that traps nothing, has no value. Two sites of a cell that give the same values, as where they lead to one form, count once. The methods share their sites, so they can agree on a difference that is only the sites' scatter, and the margin is only about one standard error of a difference. A random sample of defects was repeated, across some tens of amorphous oxides of In or Sn with various other cations. From each method's conduction edge, 136 levels lay on average 0.53 eV higher in r²SCAN than in the RPA with G₀W₀'s edge, and 0.38 higher in HSE06 (20 and 14% of G₀W₀'s gap). DD-PBE0's and HISS's differed from the RPA's by 2 and 4% of it (root mean squares), though their gaps are 19 and 23% wider. None of those was a one-electron level, or that of a hydroxyl's own search. Shallow forms may ionise in a larger cell. Nothing that this method gives for defects in this film has been checked against measurements. Against six measured amorphous oxides with Sn or Mg, HSE06's gaps were on average 31% too narrow, and HISS's and DD-PBE0's 12 and 15% off (root mean squares). What follows is of the same method in oxides of In, Ga and Zn alone. We found no measured thermodynamic level or formation energy of this defect in an amorphous film, so those and their trends with composition are unchecked. r²SCAN and HSE06 make H a shallow donor in crystalline ZnO, In₂O₃ and β-Ga₂O₃, as H or muonium is observed to be, while DD-PBE0 and HISS put its (+1/−1) level 0.3 eV under β-Ga₂O₃'s conduction edge. In dense amorphous InGaZnO₄ each method makes the lowest H⁺ stabler than the lowest H⁻ up to the conduction edge, in all eight cells, and in HSE06 no neutral atom was stable at any of 58 sites, as measured carriers and muons imply. A hydroxyl beside two trapped electrons, which was searched after that check, is stabler than the cell's lowest H⁺ at the edge in one of them in DD-PBE0 and HISS, and in none in r²SCAN or HSE06. With no bar set, H⁻'s filled level there (at the 50 or so sites where it stood out from the valence band) was on average 27% shallower in HSE06 than a measured state that grows with H but may be OH's, and 3 to 6% deeper in HISS and DD-PBE0. Five of hydrogen's harmonic wavenumbers in crystalline ZnO and In₂O₃ were 5.3% from measured ones in r²SCAN (root mean square, with the stretches' anharmonicity taken out), which just misses our bar of 5%. HSE06's gap of amorphous InGaZnO₄ is 21% under measured ones, and DD-PBE0's and HISS's are 8 to 9% over."}, {"for": ["In:W = 14:1, in cells of 156 atoms, cooled at 30 K/ps", "In:W = 5:1, in cells of 165 atoms, cooled at 30 K/ps"], "about": "Plane-wave PAW DFT, in periodic amorphous cells of 52 to 72 metal atoms that a learned potential quenched and r²SCAN relaxed. r²SCAN found the structures, and the hybrids are single points there. DD-PBE0 has 1/ε∞ of exact exchange, and HISS is a double range-separated hybrid. \"HSE06, relaxed\" is no single point, but has each structure converged again in HSE06. At each charge DFT relaxed starting structures about the site, and for a full shell that stayed there a learned potential proposed more. The lowest form at the site was taken, which needn't be the lowest in the cell. Where hops were searched, it then settled, step by step, into any lower minimum that it reaches with its electrons kept, either over less than 0.2 eV or, if that minimum is no hop away, by a way no higher than its lowest hop. Values are for the settled form unless they say otherwise. No search was made for single electrons on one or two W ions, which r²SCAN may not hold. H was searched throughout one sphere, of radius 3.5 Å about an O, so its forms lie at different places. At +1 it's a hydroxyl. At −1 it was searched as H⁻ on metal, and separately as a hydroxyl beside two electrons that metals trap within 4.2 Å of the H, and a level takes the lower of those in each method unless it says otherwise. That second search mostly began by drawing two metals together as the O between them made way, or by making room for a lone pair on any Sn, Sb or Ge. It had no learned potential, hops or settling, so how fast its form arises is unknown, and charge 0 wasn't started from it. A formation energy has the Fermi level at the conduction edge, counts O from ½O₂ and H from ½H₂ at rest, and has Kumagai and Oba's correction for a charge's images. A level (q/q′) is the Fermi level at which those charges tie. Levels are counted from the same method's conduction edge in the perfect cell, with its atoms at rest, so a negative one is in the gap and a positive one in the band. A site that has no such form, as one that traps nothing, has no value. Two sites of a cell that give the same values, as where they lead to one form, count once. The methods share their sites, so they can agree on a difference that is only the sites' scatter, and the margin is only about one standard error of a difference. A random sample of defects was repeated, across some tens of amorphous oxides of In or Sn with various other cations. From each method's conduction edge, 136 levels lay on average 0.53 eV higher in r²SCAN than in the RPA with G₀W₀'s edge, and 0.38 higher in HSE06 (20 and 14% of G₀W₀'s gap). DD-PBE0's and HISS's differed from the RPA's by 2 and 4% of it (root mean squares), though their gaps are 19 and 23% wider. None of those was a one-electron level, or that of a hydroxyl's own search. Shallow forms may ionise in a larger cell. Nothing that this method gives for defects in this film has been checked against measurements. Against six measured amorphous oxides with Sn or Mg, HSE06's gaps were on average 31% too narrow, and HISS's and DD-PBE0's 12 and 15% off (root mean squares). What follows is of the same method in oxides of In, Ga and Zn alone. We found no measured thermodynamic level or formation energy of this defect in an amorphous film, so those and their trends with composition are unchecked. r²SCAN and HSE06 make H a shallow donor in crystalline ZnO, In₂O₃ and β-Ga₂O₃, as H or muonium is observed to be, while DD-PBE0 and HISS put its (+1/−1) level 0.3 eV under β-Ga₂O₃'s conduction edge. In dense amorphous InGaZnO₄ each method makes the lowest H⁺ stabler than the lowest H⁻ up to the conduction edge, in all eight cells, and in HSE06 no neutral atom was stable at any of 58 sites, as measured carriers and muons imply. A hydroxyl beside two trapped electrons, which was searched after that check, is stabler than the cell's lowest H⁺ at the edge in one of them in DD-PBE0 and HISS, and in none in r²SCAN or HSE06. With no bar set, H⁻'s filled level there (at the 50 or so sites where it stood out from the valence band) was on average 27% shallower in HSE06 than a measured state that grows with H but may be OH's, and 3 to 6% deeper in HISS and DD-PBE0. Five of hydrogen's harmonic wavenumbers in crystalline ZnO and In₂O₃ were 5.3% from measured ones in r²SCAN (root mean square, with the stretches' anharmonicity taken out), which just misses our bar of 5%. HSE06's gap of amorphous InGaZnO₄ is 21% under measured ones, and DD-PBE0's and HISS's are 8 to 9% over."}], "members": [{"member": "In₂O₃, in cells of 150 atoms, cooled at 30 K/ps", "note": "Over 15 of 18 sites, with a standard error of about 0.15. At 14 of those 15 sites it rests on a form that is shallow in r²SCAN, with a filled level over the conduction edge or within 0.3 eV of it, and half or more of such forms ionised in a larger cell of an In–Ga–Zn oxide.", "r²SCAN": -0.26, "HSE06": -0.35, "DD-PBE0": -0.34, "HISS": -0.18, "HSE06, relaxed": -0.37}, {"member": "In:W = 14:1, in cells of 156 atoms, cooled at 30 K/ps", "note": "Over 16 of 18 sites, with a standard error of about 0.09. At 12 of those 16 sites it rests on a form that is shallow in r²SCAN, with a filled level over the conduction edge or within 0.3 eV of it, and half or more of such forms ionised in a larger cell of an In–Ga–Zn oxide.", "r²SCAN": -0.61, "HSE06": -0.69, "DD-PBE0": -0.68, "HISS": -0.51, "HSE06, relaxed": -0.7}, {"member": "In:W = 5:1, in cells of 165 atoms, cooled at 30 K/ps", "note": "Over 16 of 18 sites, with a standard error of about 0.11. At 1 of those 16 sites it rests on a form that is shallow in r²SCAN, with a filled level over the conduction edge or within 0.3 eV of it, and half or more of such forms ionised in a larger cell of an In–Ga–Zn oxide.", "r²SCAN": -0.78, "HSE06": -0.84, "DD-PBE0": -0.83, "HISS": -0.71, "HSE06, relaxed": -0.85}], "agreement": {"margin": 0.21, "all methods": {"on_each_member's_sign": {"agree": 2, "disagree": 0, "too_close_to_tell": 1}, "on_each_pair's_order": {"agree": 2, "disagree": 0, "too_close_to_tell": 1}}, "HSE06 against r²SCAN": {"on_each_member's_sign": {"agree": 3, "disagree": 0}, "on_each_pair's_order": {"agree": 2, "disagree": 0, "too_close_to_tell": 1}, "mean_difference": -0.0767, "mean_absolute_difference_as_percent_of_the_mean_size": 13.9, "mean_absolute_difference_in_changes_between_members_as_percent_of_their_mean_size": 5.8}, "DD-PBE0 against r²SCAN": {"on_each_member's_sign": {"agree": 3, "disagree": 0}, "on_each_pair's_order": {"agree": 2, "disagree": 0, "too_close_to_tell": 1}, "mean_difference": -0.0667, "mean_absolute_difference_as_percent_of_the_mean_size": 12.1, "mean_absolute_difference_in_changes_between_members_as_percent_of_their_mean_size": 5.8}, "HISS against r²SCAN": {"on_each_member's_sign": {"agree": 2, "disagree": 0, "too_close_to_tell": 1}, "on_each_pair's_order": {"agree": 2, "disagree": 0, "too_close_to_tell": 1}, "mean_difference": 0.0833, "mean_absolute_difference_as_percent_of_the_mean_size": 15.2, "mean_absolute_difference_in_changes_between_members_as_percent_of_their_mean_size": 5.8}, "HSE06, relaxed against r²SCAN": {"on_each_member's_sign": {"agree": 3, "disagree": 0}, "on_each_pair's_order": {"agree": 2, "disagree": 0, "too_close_to_tell": 1}, "mean_difference": -0.09, "mean_absolute_difference_as_percent_of_the_mean_size": 16.4, "mean_absolute_difference_in_changes_between_members_as_percent_of_their_mean_size": 7.7}}}, {"quantity": "the mean over sites of the barrier of the lowest hop found at charge +1 (the proton moves to another O), in eV", "methods_and_checks": [{"for": ["In₂O₃, in cells of 150 atoms, cooled at 30 K/ps"], "about": "Plane-wave PAW DFT, in periodic amorphous cells of 52 to 72 metal atoms that a learned potential quenched and r²SCAN relaxed. r²SCAN found the structures, and the hybrids are single points there. DD-PBE0 has 1/ε∞ of exact exchange, and HISS is a double range-separated hybrid. \"HSE06, relaxed\" is no single point, but has each structure converged again in HSE06. At each charge DFT relaxed starting structures about the site, and for a full shell that stayed there a learned potential proposed more. The lowest form at the site was taken, which needn't be the lowest in the cell. Where hops were searched, it then settled, step by step, into any lower minimum that it reaches with its electrons kept, either over less than 0.2 eV or, if that minimum is no hop away, by a way no higher than its lowest hop. Values are for the settled form unless they say otherwise. H was searched throughout one sphere, of radius 3.5 Å about an O, so its forms lie at different places. At +1 it's a hydroxyl. At −1 it was searched as H⁻ on metal, and separately as a hydroxyl beside two electrons that metals trap within 4.2 Å of the H, and a level takes the lower of those in each method unless it says otherwise. That second search mostly began by drawing two metals together as the O between them made way, or by making room for a lone pair on any Sn, Sb or Ge. It had no learned potential, hops or settling, so how fast its form arises is unknown, and charge 0 wasn't started from it. A hop moves an O or H by over 1.5 Å to another site, or changes what an H is bonded to. It keeps any trapped electrons at every minimum and saddle on its way, and in r²SCAN has a barrier back of at least 0.15 eV. Its barrier is r²SCAN's highest saddle over the start, with no zero-point energy or correction for images. Where it has several, those within 0.1 eV of that one were tested too, and some lower ones, as where its prefactor is large. Its rate adds the waiting time over any of them that lengthens the wait by a quarter or more in some method. An untested one may still be the slowest. A rate is along that one way, and counts no time in any minimum but the start. A hop's end may fall further. A single hop may be undone, so these aren't the activation energies of diffusion. A hop is a site's lowest of its sort in r²SCAN, even where the defect would sooner ionise. A site has no value where none of that sort was converged, and may have none where its search suggests a lower one, so those that have one needn't be typical. Nor has it one in a method in which the hop is shallow, with a filled level at its start or a counted saddle over the conduction edge or within 0.3 eV of it. Two sites of a cell that give the same values, as where they lead to one form, count once. The methods share their sites, so they can agree on a difference that is only the sites' scatter, and the margin is only about one standard error of a difference. A random sample of defects was repeated, across some tens of amorphous oxides of In or Sn with various other cations. Against the RPA at the same structures, 227 barriers differed by 14% of their mean in r²SCAN, 8% in HSE06, 7% in DD-PBE0 and 18% in HISS (root mean squares). On average r²SCAN's were 7% lower, and HISS's 7% higher. The following tests are of the same methods in amorphous In–Ga–Zn oxides, and not in this film. Converged again in cells eight times as large, in r²SCAN at the lower cutoff, 61 barriers moved by 0.10 eV (root mean square; 12% of their mean), and most where the defect rearranges the film widely. Nine more had saddles whose filled level lay over r²SCAN's conduction edge or within 0.3 eV of it, and at least four of those ionised. Even with their electrons kept at the defect, the nine fell by 25% on average (17% in HSE06 at those structures), and two by over 75%. Nothing that this method gives for defects in this film has been checked against measurements. Against six measured amorphous oxides with Sn or Mg, HSE06's gaps were on average 31% too narrow, and HISS's and DD-PBE0's 12 and 15% off (root mean squares). What follows is of the same method in oxides of In, Ga and Zn alone. We found no measurement of single hops in a film, or of H⁻'s, so only H⁺'s long-range diffusion was tested. For H⁺ in crystalline In₂O₃, HSE06's diffusivity at 450 °C was 6 times the measured one, within our bar of 30 times, but its activation energy was 44% (0.21 eV) too high, which misses our bar of 25%. In amorphous InGaZnO₄, HSE06's diffusivity (a geometric mean of eight cells) was off from four measured ones by a factor of 12 (from the logarithms' root mean square), within the bar of 30, being about 12 times too low at 100 °C and 19 times too high at 400. Its activation energy was 54% (0.44 eV) over the slope through those four, which misses the bar of 25%, and the other methods' were 46 to 68% over. The search was widened after the first comparison, in which HSE06 had a factor of 14 and 61%. The four are from one study, by way of a later paper's figure, of films rich in H whose ratio we took to be 1:1:1, and don't lie on one line: deuterium's slope up to 200 °C is 0.89 eV, and H's from 300 °C is 1.29. In crystalline ZnO, where we set no bar as measured slopes disagree, HSE06's diffusivity at 300 °C was about 85 times two measured ones, which traps may lower. Models of films' anneals and transistors' drift that were built on like calculations have missed their tests against measurements."}, {"for": ["In:W = 14:1, in cells of 156 atoms, cooled at 30 K/ps", "In:W = 5:1, in cells of 165 atoms, cooled at 30 K/ps"], "about": "Plane-wave PAW DFT, in periodic amorphous cells of 52 to 72 metal atoms that a learned potential quenched and r²SCAN relaxed. r²SCAN found the structures, and the hybrids are single points there. DD-PBE0 has 1/ε∞ of exact exchange, and HISS is a double range-separated hybrid. \"HSE06, relaxed\" is no single point, but has each structure converged again in HSE06. At each charge DFT relaxed starting structures about the site, and for a full shell that stayed there a learned potential proposed more. The lowest form at the site was taken, which needn't be the lowest in the cell. Where hops were searched, it then settled, step by step, into any lower minimum that it reaches with its electrons kept, either over less than 0.2 eV or, if that minimum is no hop away, by a way no higher than its lowest hop. Values are for the settled form unless they say otherwise. No search was made for single electrons on one or two W ions, which r²SCAN may not hold. H was searched throughout one sphere, of radius 3.5 Å about an O, so its forms lie at different places. At +1 it's a hydroxyl. At −1 it was searched as H⁻ on metal, and separately as a hydroxyl beside two electrons that metals trap within 4.2 Å of the H, and a level takes the lower of those in each method unless it says otherwise. That second search mostly began by drawing two metals together as the O between them made way, or by making room for a lone pair on any Sn, Sb or Ge. It had no learned potential, hops or settling, so how fast its form arises is unknown, and charge 0 wasn't started from it. A hop moves an O or H by over 1.5 Å to another site, or changes what an H is bonded to. It keeps any trapped electrons at every minimum and saddle on its way, and in r²SCAN has a barrier back of at least 0.15 eV. Its barrier is r²SCAN's highest saddle over the start, with no zero-point energy or correction for images. Where it has several, those within 0.1 eV of that one were tested too, and some lower ones, as where its prefactor is large. Its rate adds the waiting time over any of them that lengthens the wait by a quarter or more in some method. An untested one may still be the slowest. A rate is along that one way, and counts no time in any minimum but the start. A hop's end may fall further. A single hop may be undone, so these aren't the activation energies of diffusion. A hop is a site's lowest of its sort in r²SCAN, even where the defect would sooner ionise. A site has no value where none of that sort was converged, and may have none where its search suggests a lower one, so those that have one needn't be typical. Nor has it one in a method in which the hop is shallow, with a filled level at its start or a counted saddle over the conduction edge or within 0.3 eV of it. Two sites of a cell that give the same values, as where they lead to one form, count once. The methods share their sites, so they can agree on a difference that is only the sites' scatter, and the margin is only about one standard error of a difference. A random sample of defects was repeated, across some tens of amorphous oxides of In or Sn with various other cations. Against the RPA at the same structures, 227 barriers differed by 14% of their mean in r²SCAN, 8% in HSE06, 7% in DD-PBE0 and 18% in HISS (root mean squares). On average r²SCAN's were 7% lower, and HISS's 7% higher. The following tests are of the same methods in amorphous In–Ga–Zn oxides, and not in this film. Converged again in cells eight times as large, in r²SCAN at the lower cutoff, 61 barriers moved by 0.10 eV (root mean square; 12% of their mean), and most where the defect rearranges the film widely. Nine more had saddles whose filled level lay over r²SCAN's conduction edge or within 0.3 eV of it, and at least four of those ionised. Even with their electrons kept at the defect, the nine fell by 25% on average (17% in HSE06 at those structures), and two by over 75%. Nothing that this method gives for defects in this film has been checked against measurements. Against six measured amorphous oxides with Sn or Mg, HSE06's gaps were on average 31% too narrow, and HISS's and DD-PBE0's 12 and 15% off (root mean squares). What follows is of the same method in oxides of In, Ga and Zn alone. We found no measurement of single hops in a film, or of H⁻'s, so only H⁺'s long-range diffusion was tested. For H⁺ in crystalline In₂O₃, HSE06's diffusivity at 450 °C was 6 times the measured one, within our bar of 30 times, but its activation energy was 44% (0.21 eV) too high, which misses our bar of 25%. In amorphous InGaZnO₄, HSE06's diffusivity (a geometric mean of eight cells) was off from four measured ones by a factor of 12 (from the logarithms' root mean square), within the bar of 30, being about 12 times too low at 100 °C and 19 times too high at 400. Its activation energy was 54% (0.44 eV) over the slope through those four, which misses the bar of 25%, and the other methods' were 46 to 68% over. The search was widened after the first comparison, in which HSE06 had a factor of 14 and 61%. The four are from one study, by way of a later paper's figure, of films rich in H whose ratio we took to be 1:1:1, and don't lie on one line: deuterium's slope up to 200 °C is 0.89 eV, and H's from 300 °C is 1.29. In crystalline ZnO, where we set no bar as measured slopes disagree, HSE06's diffusivity at 300 °C was about 85 times two measured ones, which traps may lower. Models of films' anneals and transistors' drift that were built on like calculations have missed their tests against measurements."}], "members": [{"member": "In₂O₃, in cells of 150 atoms, cooled at 30 K/ps", "note": "Over 17 of 18 sites, with a standard error of about 0.06.", "r²SCAN": 0.73, "HSE06": 0.75, "DD-PBE0": 0.75, "HISS": 0.82, "HSE06, relaxed": 0.76}, {"member": "In:W = 14:1, in cells of 156 atoms, cooled at 30 K/ps", "note": "Over 16 of 18 sites, with a standard error of about 0.06.", "r²SCAN": 0.57, "HSE06": 0.59, "DD-PBE0": 0.59, "HISS": 0.63, "HSE06, relaxed": 0.59}, {"member": "In:W = 5:1, in cells of 165 atoms, cooled at 30 K/ps", "note": "Over 17 of 18 sites, with a standard error of about 0.08.", "r²SCAN": 0.73, "HSE06": 0.75, "DD-PBE0": 0.75, "HISS": 0.8, "HSE06, relaxed": 0.74}], "agreement": {"margin": 0.11, "all methods": {"on_each_member's_sign": {"agree": 3, "disagree": 0}, "on_each_pair's_order": {"agree": 2, "disagree": 0, "too_close_to_tell": 1}}, "HSE06 against r²SCAN": {"on_each_member's_sign": {"agree": 3, "disagree": 0}, "on_each_pair's_order": {"agree": 2, "disagree": 0, "too_close_to_tell": 1}, "mean_difference": 0.02, "mean_absolute_difference_as_percent_of_the_mean_size": 3.0, "mean_absolute_difference_in_changes_between_members_as_percent_of_their_mean_size": null}, "DD-PBE0 against r²SCAN": {"on_each_member's_sign": {"agree": 3, "disagree": 0}, "on_each_pair's_order": {"agree": 2, "disagree": 0, "too_close_to_tell": 1}, "mean_difference": 0.02, "mean_absolute_difference_as_percent_of_the_mean_size": 3.0, "mean_absolute_difference_in_changes_between_members_as_percent_of_their_mean_size": null}, "HISS against r²SCAN": {"on_each_member's_sign": {"agree": 3, "disagree": 0}, "on_each_pair's_order": {"agree": 2, "disagree": 0, "too_close_to_tell": 1}, "mean_difference": 0.0733, "mean_absolute_difference_as_percent_of_the_mean_size": 10.8, "mean_absolute_difference_in_changes_between_members_as_percent_of_their_mean_size": null}, "HSE06, relaxed against r²SCAN": {"on_each_member's_sign": {"agree": 3, "disagree": 0}, "on_each_pair's_order": {"agree": 2, "disagree": 0, "too_close_to_tell": 1}, "mean_difference": 0.02, "mean_absolute_difference_as_percent_of_the_mean_size": 3.0, "mean_absolute_difference_in_changes_between_members_as_percent_of_their_mean_size": null}}}, {"quantity": "the mean over sites of log10 of the rate per second of the lowest hop found at charge +1 (the proton moves to another O), at 400 °C", "methods_and_checks": [{"for": ["In₂O₃, in cells of 150 atoms, cooled at 30 K/ps"], "about": "Plane-wave PAW DFT, in periodic amorphous cells of 52 to 72 metal atoms that a learned potential quenched and r²SCAN relaxed. r²SCAN found the structures, and the hybrids are single points there. DD-PBE0 has 1/ε∞ of exact exchange, and HISS is a double range-separated hybrid. \"HSE06, relaxed\" is no single point, but has each structure converged again in HSE06. At each charge DFT relaxed starting structures about the site, and for a full shell that stayed there a learned potential proposed more. The lowest form at the site was taken, which needn't be the lowest in the cell. Where hops were searched, it then settled, step by step, into any lower minimum that it reaches with its electrons kept, either over less than 0.2 eV or, if that minimum is no hop away, by a way no higher than its lowest hop. Values are for the settled form unless they say otherwise. H was searched throughout one sphere, of radius 3.5 Å about an O, so its forms lie at different places. At +1 it's a hydroxyl. At −1 it was searched as H⁻ on metal, and separately as a hydroxyl beside two electrons that metals trap within 4.2 Å of the H, and a level takes the lower of those in each method unless it says otherwise. That second search mostly began by drawing two metals together as the O between them made way, or by making room for a lone pair on any Sn, Sb or Ge. It had no learned potential, hops or settling, so how fast its form arises is unknown, and charge 0 wasn't started from it. A hop moves an O or H by over 1.5 Å to another site, or changes what an H is bonded to. It keeps any trapped electrons at every minimum and saddle on its way, and in r²SCAN has a barrier back of at least 0.15 eV. Its barrier is r²SCAN's highest saddle over the start, with no zero-point energy or correction for images. Where it has several, those within 0.1 eV of that one were tested too, and some lower ones, as where its prefactor is large. Its rate adds the waiting time over any of them that lengthens the wait by a quarter or more in some method. An untested one may still be the slowest. A rate is along that one way, and counts no time in any minimum but the start. A hop's end may fall further. A single hop may be undone, so these aren't the activation energies of diffusion. A hop is a site's lowest of its sort in r²SCAN, even where the defect would sooner ionise. A site has no value where none of that sort was converged, and may have none where its search suggests a lower one, so those that have one needn't be typical. Nor has it one in a method in which the hop is shallow, with a filled level at its start or a counted saddle over the conduction edge or within 0.3 eV of it. Rates are from harmonic transition-state theory with quantum modes and no thermal expansion, times Skodje and Truhlar's tunnelling factor for a parabolic barrier. A prefactor is one saddle's rate divided by exp(−barrier/kT), so it includes the zero-point energy, which the barrier leaves out. Every method's rate has r²SCAN's prefactor, in which any other mode within 15 cm⁻¹ of zero counts as 15. Two sites of a cell that give the same values, as where they lead to one form, count once. The methods share their sites, so they can agree on a difference that is only the sites' scatter, and the margin is only about one standard error of a difference. A random sample of defects was repeated, across some tens of amorphous oxides of In or Sn with various other cations. Against the RPA at the same structures, 227 barriers differed by 14% of their mean in r²SCAN, 8% in HSE06, 7% in DD-PBE0 and 18% in HISS (root mean squares). On average r²SCAN's were 7% lower, and HISS's 7% higher. The following tests are of the same methods in amorphous In–Ga–Zn oxides, and not in this film. Converged again in cells eight times as large, in r²SCAN at the lower cutoff, 61 barriers moved by 0.10 eV (root mean square; 12% of their mean), and most where the defect rearranges the film widely. Nine more had saddles whose filled level lay over r²SCAN's conduction edge or within 0.3 eV of it, and at least four of those ionised. Even with their electrons kept at the defect, the nine fell by 25% on average (17% in HSE06 at those structures), and two by over 75%. Nothing that this method gives for defects in this film has been checked against measurements. Against six measured amorphous oxides with Sn or Mg, HSE06's gaps were on average 31% too narrow, and HISS's and DD-PBE0's 12 and 15% off (root mean squares). What follows is of the same method in oxides of In, Ga and Zn alone. We found no measurement of single hops in a film, or of H⁻'s, so only H⁺'s long-range diffusion was tested. For H⁺ in crystalline In₂O₃, HSE06's diffusivity at 450 °C was 6 times the measured one, within our bar of 30 times, but its activation energy was 44% (0.21 eV) too high, which misses our bar of 25%. In amorphous InGaZnO₄, HSE06's diffusivity (a geometric mean of eight cells) was off from four measured ones by a factor of 12 (from the logarithms' root mean square), within the bar of 30, being about 12 times too low at 100 °C and 19 times too high at 400. Its activation energy was 54% (0.44 eV) over the slope through those four, which misses the bar of 25%, and the other methods' were 46 to 68% over. The search was widened after the first comparison, in which HSE06 had a factor of 14 and 61%. The four are from one study, by way of a later paper's figure, of films rich in H whose ratio we took to be 1:1:1, and don't lie on one line: deuterium's slope up to 200 °C is 0.89 eV, and H's from 300 °C is 1.29. In crystalline ZnO, where we set no bar as measured slopes disagree, HSE06's diffusivity at 300 °C was about 85 times two measured ones, which traps may lower. Models of films' anneals and transistors' drift that were built on like calculations have missed their tests against measurements."}, {"for": ["In:W = 14:1, in cells of 156 atoms, cooled at 30 K/ps", "In:W = 5:1, in cells of 165 atoms, cooled at 30 K/ps"], "about": "Plane-wave PAW DFT, in periodic amorphous cells of 52 to 72 metal atoms that a learned potential quenched and r²SCAN relaxed. r²SCAN found the structures, and the hybrids are single points there. DD-PBE0 has 1/ε∞ of exact exchange, and HISS is a double range-separated hybrid. \"HSE06, relaxed\" is no single point, but has each structure converged again in HSE06. At each charge DFT relaxed starting structures about the site, and for a full shell that stayed there a learned potential proposed more. The lowest form at the site was taken, which needn't be the lowest in the cell. Where hops were searched, it then settled, step by step, into any lower minimum that it reaches with its electrons kept, either over less than 0.2 eV or, if that minimum is no hop away, by a way no higher than its lowest hop. Values are for the settled form unless they say otherwise. No search was made for single electrons on one or two W ions, which r²SCAN may not hold. H was searched throughout one sphere, of radius 3.5 Å about an O, so its forms lie at different places. At +1 it's a hydroxyl. At −1 it was searched as H⁻ on metal, and separately as a hydroxyl beside two electrons that metals trap within 4.2 Å of the H, and a level takes the lower of those in each method unless it says otherwise. That second search mostly began by drawing two metals together as the O between them made way, or by making room for a lone pair on any Sn, Sb or Ge. It had no learned potential, hops or settling, so how fast its form arises is unknown, and charge 0 wasn't started from it. A hop moves an O or H by over 1.5 Å to another site, or changes what an H is bonded to. It keeps any trapped electrons at every minimum and saddle on its way, and in r²SCAN has a barrier back of at least 0.15 eV. Its barrier is r²SCAN's highest saddle over the start, with no zero-point energy or correction for images. Where it has several, those within 0.1 eV of that one were tested too, and some lower ones, as where its prefactor is large. Its rate adds the waiting time over any of them that lengthens the wait by a quarter or more in some method. An untested one may still be the slowest. A rate is along that one way, and counts no time in any minimum but the start. A hop's end may fall further. A single hop may be undone, so these aren't the activation energies of diffusion. A hop is a site's lowest of its sort in r²SCAN, even where the defect would sooner ionise. A site has no value where none of that sort was converged, and may have none where its search suggests a lower one, so those that have one needn't be typical. Nor has it one in a method in which the hop is shallow, with a filled level at its start or a counted saddle over the conduction edge or within 0.3 eV of it. Rates are from harmonic transition-state theory with quantum modes and no thermal expansion, times Skodje and Truhlar's tunnelling factor for a parabolic barrier. A prefactor is one saddle's rate divided by exp(−barrier/kT), so it includes the zero-point energy, which the barrier leaves out. Every method's rate has r²SCAN's prefactor, in which any other mode within 15 cm⁻¹ of zero counts as 15. Two sites of a cell that give the same values, as where they lead to one form, count once. The methods share their sites, so they can agree on a difference that is only the sites' scatter, and the margin is only about one standard error of a difference. A random sample of defects was repeated, across some tens of amorphous oxides of In or Sn with various other cations. Against the RPA at the same structures, 227 barriers differed by 14% of their mean in r²SCAN, 8% in HSE06, 7% in DD-PBE0 and 18% in HISS (root mean squares). On average r²SCAN's were 7% lower, and HISS's 7% higher. The following tests are of the same methods in amorphous In–Ga–Zn oxides, and not in this film. Converged again in cells eight times as large, in r²SCAN at the lower cutoff, 61 barriers moved by 0.10 eV (root mean square; 12% of their mean), and most where the defect rearranges the film widely. Nine more had saddles whose filled level lay over r²SCAN's conduction edge or within 0.3 eV of it, and at least four of those ionised. Even with their electrons kept at the defect, the nine fell by 25% on average (17% in HSE06 at those structures), and two by over 75%. Nothing that this method gives for defects in this film has been checked against measurements. Against six measured amorphous oxides with Sn or Mg, HSE06's gaps were on average 31% too narrow, and HISS's and DD-PBE0's 12 and 15% off (root mean squares). What follows is of the same method in oxides of In, Ga and Zn alone. We found no measurement of single hops in a film, or of H⁻'s, so only H⁺'s long-range diffusion was tested. For H⁺ in crystalline In₂O₃, HSE06's diffusivity at 450 °C was 6 times the measured one, within our bar of 30 times, but its activation energy was 44% (0.21 eV) too high, which misses our bar of 25%. In amorphous InGaZnO₄, HSE06's diffusivity (a geometric mean of eight cells) was off from four measured ones by a factor of 12 (from the logarithms' root mean square), within the bar of 30, being about 12 times too low at 100 °C and 19 times too high at 400. Its activation energy was 54% (0.44 eV) over the slope through those four, which misses the bar of 25%, and the other methods' were 46 to 68% over. The search was widened after the first comparison, in which HSE06 had a factor of 14 and 61%. The four are from one study, by way of a later paper's figure, of films rich in H whose ratio we took to be 1:1:1, and don't lie on one line: deuterium's slope up to 200 °C is 0.89 eV, and H's from 300 °C is 1.29. In crystalline ZnO, where we set no bar as measured slopes disagree, HSE06's diffusivity at 300 °C was about 85 times two measured ones, which traps may lower. Models of films' anneals and transistors' drift that were built on like calculations have missed their tests against measurements."}], "members": [{"member": "In₂O₃, in cells of 150 atoms, cooled at 30 K/ps", "note": "Over 17 of 18 sites, with a standard error of about 0.45.", "r²SCAN": 8.3, "HSE06": 8.1, "DD-PBE0": 8.1, "HISS": 7.6, "HSE06, relaxed": 8.1}, {"member": "In:W = 14:1, in cells of 156 atoms, cooled at 30 K/ps", "note": "Over 16 of 18 sites, with a standard error of about 0.45.", "r²SCAN": 9.0, "HSE06": 8.9, "DD-PBE0": 8.9, "HISS": 8.5, "HSE06, relaxed": 8.9}, {"member": "In:W = 5:1, in cells of 165 atoms, cooled at 30 K/ps", "note": "Over 17 of 18 sites, with a standard error of about 0.57. At 1 of the 18 sites the hop is too fast for the theory in some method, and the mean takes its formula's rate all the same, up to kT/h.", "r²SCAN": 7.8, "HSE06": 7.7, "DD-PBE0": 7.6, "HISS": 7.2, "HSE06, relaxed": 7.7}], "agreement": {"margin": 0.8, "all methods": {"on_each_member's_sign": {"agree": 3, "disagree": 0}, "on_each_pair's_order": {"agree": 1, "disagree": 0, "too_close_to_tell": 2}}, "HSE06 against r²SCAN": {"on_each_member's_sign": {"agree": 3, "disagree": 0}, "on_each_pair's_order": {"agree": 1, "disagree": 0, "too_close_to_tell": 2}, "mean_difference": -0.133, "mean_absolute_difference_as_percent_of_the_mean_size": 1.6, "mean_absolute_difference_in_changes_between_members_as_percent_of_their_mean_size": 8.3}, "DD-PBE0 against r²SCAN": {"on_each_member's_sign": {"agree": 3, "disagree": 0}, "on_each_pair's_order": {"agree": 1, "disagree": 0, "too_close_to_tell": 2}, "mean_difference": -0.167, "mean_absolute_difference_as_percent_of_the_mean_size": 2.0, "mean_absolute_difference_in_changes_between_members_as_percent_of_their_mean_size": 8.3}, "HISS against r²SCAN": {"on_each_member's_sign": {"agree": 3, "disagree": 0}, "on_each_pair's_order": {"agree": 1, "disagree": 0, "too_close_to_tell": 2}, "mean_difference": -0.6, "mean_absolute_difference_as_percent_of_the_mean_size": 7.2, "mean_absolute_difference_in_changes_between_members_as_percent_of_their_mean_size": 16.7}, "HSE06, relaxed against r²SCAN": {"on_each_member's_sign": {"agree": 3, "disagree": 0}, "on_each_pair's_order": {"agree": 1, "disagree": 0, "too_close_to_tell": 2}, "mean_difference": -0.133, "mean_absolute_difference_as_percent_of_the_mean_size": 1.6, "mean_absolute_difference_in_changes_between_members_as_percent_of_their_mean_size": 8.3}}}, {"quantity": "the mean over sites of the barrier of the lowest hop found at charge −1 (H moves among the metals), in eV", "methods_and_checks": [{"for": ["In₂O₃, in cells of 150 atoms, cooled at 30 K/ps"], "about": "Plane-wave PAW DFT, in periodic amorphous cells of 52 to 72 metal atoms that a learned potential quenched and r²SCAN relaxed. r²SCAN found the structures, and the hybrids are single points there. DD-PBE0 has 1/ε∞ of exact exchange, and HISS is a double range-separated hybrid. \"HSE06, relaxed\" is no single point, but has each structure converged again in HSE06. At each charge DFT relaxed starting structures about the site, and for a full shell that stayed there a learned potential proposed more. The lowest form at the site was taken, which needn't be the lowest in the cell. Where hops were searched, it then settled, step by step, into any lower minimum that it reaches with its electrons kept, either over less than 0.2 eV or, if that minimum is no hop away, by a way no higher than its lowest hop. Values are for the settled form unless they say otherwise. H was searched throughout one sphere, of radius 3.5 Å about an O, so its forms lie at different places. At +1 it's a hydroxyl. At −1 it was searched as H⁻ on metal, and separately as a hydroxyl beside two electrons that metals trap within 4.2 Å of the H, and a level takes the lower of those in each method unless it says otherwise. That second search mostly began by drawing two metals together as the O between them made way, or by making room for a lone pair on any Sn, Sb or Ge. It had no learned potential, hops or settling, so how fast its form arises is unknown, and charge 0 wasn't started from it. A hop moves an O or H by over 1.5 Å to another site, or changes what an H is bonded to. It keeps any trapped electrons at every minimum and saddle on its way, and in r²SCAN has a barrier back of at least 0.15 eV. Its barrier is r²SCAN's highest saddle over the start, with no zero-point energy or correction for images. Where it has several, those within 0.1 eV of that one were tested too, and some lower ones, as where its prefactor is large. Its rate adds the waiting time over any of them that lengthens the wait by a quarter or more in some method. An untested one may still be the slowest. A rate is along that one way, and counts no time in any minimum but the start. A hop's end may fall further. A single hop may be undone, so these aren't the activation energies of diffusion. A hop is a site's lowest of its sort in r²SCAN, even where the defect would sooner ionise. A site has no value where none of that sort was converged, and may have none where its search suggests a lower one, so those that have one needn't be typical. Nor has it one in a method in which the hop is shallow, with a filled level at its start or a counted saddle over the conduction edge or within 0.3 eV of it. Two sites of a cell that give the same values, as where they lead to one form, count once. The methods share their sites, so they can agree on a difference that is only the sites' scatter, and the margin is only about one standard error of a difference. A random sample of defects was repeated, across some tens of amorphous oxides of In or Sn with various other cations. Against the RPA at the same structures, 227 barriers differed by 14% of their mean in r²SCAN, 8% in HSE06, 7% in DD-PBE0 and 18% in HISS (root mean squares). On average r²SCAN's were 7% lower, and HISS's 7% higher. The following tests are of the same methods in amorphous In–Ga–Zn oxides, and not in this film. Converged again in cells eight times as large, in r²SCAN at the lower cutoff, 61 barriers moved by 0.10 eV (root mean square; 12% of their mean), and most where the defect rearranges the film widely. Nine more had saddles whose filled level lay over r²SCAN's conduction edge or within 0.3 eV of it, and at least four of those ionised. Even with their electrons kept at the defect, the nine fell by 25% on average (17% in HSE06 at those structures), and two by over 75%. Nothing that this method gives for defects in this film has been checked against measurements. Against six measured amorphous oxides with Sn or Mg, HSE06's gaps were on average 31% too narrow, and HISS's and DD-PBE0's 12 and 15% off (root mean squares). What follows is of the same method in oxides of In, Ga and Zn alone. We found no measurement of single hops in a film, or of H⁻'s, so only H⁺'s long-range diffusion was tested. For H⁺ in crystalline In₂O₃, HSE06's diffusivity at 450 °C was 6 times the measured one, within our bar of 30 times, but its activation energy was 44% (0.21 eV) too high, which misses our bar of 25%. In amorphous InGaZnO₄, HSE06's diffusivity (a geometric mean of eight cells) was off from four measured ones by a factor of 12 (from the logarithms' root mean square), within the bar of 30, being about 12 times too low at 100 °C and 19 times too high at 400. Its activation energy was 54% (0.44 eV) over the slope through those four, which misses the bar of 25%, and the other methods' were 46 to 68% over. The search was widened after the first comparison, in which HSE06 had a factor of 14 and 61%. The four are from one study, by way of a later paper's figure, of films rich in H whose ratio we took to be 1:1:1, and don't lie on one line: deuterium's slope up to 200 °C is 0.89 eV, and H's from 300 °C is 1.29. In crystalline ZnO, where we set no bar as measured slopes disagree, HSE06's diffusivity at 300 °C was about 85 times two measured ones, which traps may lower. Models of films' anneals and transistors' drift that were built on like calculations have missed their tests against measurements."}, {"for": ["In:W = 14:1, in cells of 156 atoms, cooled at 30 K/ps", "In:W = 5:1, in cells of 165 atoms, cooled at 30 K/ps"], "about": "Plane-wave PAW DFT, in periodic amorphous cells of 52 to 72 metal atoms that a learned potential quenched and r²SCAN relaxed. r²SCAN found the structures, and the hybrids are single points there. DD-PBE0 has 1/ε∞ of exact exchange, and HISS is a double range-separated hybrid. \"HSE06, relaxed\" is no single point, but has each structure converged again in HSE06. At each charge DFT relaxed starting structures about the site, and for a full shell that stayed there a learned potential proposed more. The lowest form at the site was taken, which needn't be the lowest in the cell. Where hops were searched, it then settled, step by step, into any lower minimum that it reaches with its electrons kept, either over less than 0.2 eV or, if that minimum is no hop away, by a way no higher than its lowest hop. Values are for the settled form unless they say otherwise. No search was made for single electrons on one or two W ions, which r²SCAN may not hold. H was searched throughout one sphere, of radius 3.5 Å about an O, so its forms lie at different places. At +1 it's a hydroxyl. At −1 it was searched as H⁻ on metal, and separately as a hydroxyl beside two electrons that metals trap within 4.2 Å of the H, and a level takes the lower of those in each method unless it says otherwise. That second search mostly began by drawing two metals together as the O between them made way, or by making room for a lone pair on any Sn, Sb or Ge. It had no learned potential, hops or settling, so how fast its form arises is unknown, and charge 0 wasn't started from it. A hop moves an O or H by over 1.5 Å to another site, or changes what an H is bonded to. It keeps any trapped electrons at every minimum and saddle on its way, and in r²SCAN has a barrier back of at least 0.15 eV. Its barrier is r²SCAN's highest saddle over the start, with no zero-point energy or correction for images. Where it has several, those within 0.1 eV of that one were tested too, and some lower ones, as where its prefactor is large. Its rate adds the waiting time over any of them that lengthens the wait by a quarter or more in some method. An untested one may still be the slowest. A rate is along that one way, and counts no time in any minimum but the start. A hop's end may fall further. A single hop may be undone, so these aren't the activation energies of diffusion. A hop is a site's lowest of its sort in r²SCAN, even where the defect would sooner ionise. A site has no value where none of that sort was converged, and may have none where its search suggests a lower one, so those that have one needn't be typical. Nor has it one in a method in which the hop is shallow, with a filled level at its start or a counted saddle over the conduction edge or within 0.3 eV of it. Two sites of a cell that give the same values, as where they lead to one form, count once. The methods share their sites, so they can agree on a difference that is only the sites' scatter, and the margin is only about one standard error of a difference. A random sample of defects was repeated, across some tens of amorphous oxides of In or Sn with various other cations. Against the RPA at the same structures, 227 barriers differed by 14% of their mean in r²SCAN, 8% in HSE06, 7% in DD-PBE0 and 18% in HISS (root mean squares). On average r²SCAN's were 7% lower, and HISS's 7% higher. The following tests are of the same methods in amorphous In–Ga–Zn oxides, and not in this film. Converged again in cells eight times as large, in r²SCAN at the lower cutoff, 61 barriers moved by 0.10 eV (root mean square; 12% of their mean), and most where the defect rearranges the film widely. Nine more had saddles whose filled level lay over r²SCAN's conduction edge or within 0.3 eV of it, and at least four of those ionised. Even with their electrons kept at the defect, the nine fell by 25% on average (17% in HSE06 at those structures), and two by over 75%. Nothing that this method gives for defects in this film has been checked against measurements. Against six measured amorphous oxides with Sn or Mg, HSE06's gaps were on average 31% too narrow, and HISS's and DD-PBE0's 12 and 15% off (root mean squares). What follows is of the same method in oxides of In, Ga and Zn alone. We found no measurement of single hops in a film, or of H⁻'s, so only H⁺'s long-range diffusion was tested. For H⁺ in crystalline In₂O₃, HSE06's diffusivity at 450 °C was 6 times the measured one, within our bar of 30 times, but its activation energy was 44% (0.21 eV) too high, which misses our bar of 25%. In amorphous InGaZnO₄, HSE06's diffusivity (a geometric mean of eight cells) was off from four measured ones by a factor of 12 (from the logarithms' root mean square), within the bar of 30, being about 12 times too low at 100 °C and 19 times too high at 400. Its activation energy was 54% (0.44 eV) over the slope through those four, which misses the bar of 25%, and the other methods' were 46 to 68% over. The search was widened after the first comparison, in which HSE06 had a factor of 14 and 61%. The four are from one study, by way of a later paper's figure, of films rich in H whose ratio we took to be 1:1:1, and don't lie on one line: deuterium's slope up to 200 °C is 0.89 eV, and H's from 300 °C is 1.29. In crystalline ZnO, where we set no bar as measured slopes disagree, HSE06's diffusivity at 300 °C was about 85 times two measured ones, which traps may lower. Models of films' anneals and transistors' drift that were built on like calculations have missed their tests against measurements."}], "members": [{"member": "In₂O₃, in cells of 150 atoms, cooled at 30 K/ps", "note": "Over 15 of 18 sites, with a standard error of about 0.08. In r²SCAN the defect would probably ionise first at 9 of them, and the hop is shallow at 9 of them, where a larger cell would probably lower its barrier.", "HSE06": 0.81, "DD-PBE0": 0.81, "HISS": 0.86, "HSE06, relaxed": 0.8}, {"member": "In:W = 14:1, in cells of 156 atoms, cooled at 30 K/ps", "note": "Over 13 of 18 sites, with a standard error of about 0.11. In r²SCAN the defect would probably ionise first at 10 of them.", "r²SCAN": 0.92, "HSE06": 0.93, "DD-PBE0": 0.93, "HISS": 1.0, "HSE06, relaxed": 0.93}, {"member": "In:W = 5:1, in cells of 165 atoms, cooled at 30 K/ps", "note": "Over 14 of 18 sites, with a standard error of about 0.06. In r²SCAN the defect would probably ionise first at 2 of them.", "r²SCAN": 0.65, "HSE06": 0.65, "DD-PBE0": 0.65, "HISS": 0.69, "HSE06, relaxed": 0.66}], "agreement": {"margin": 0.15, "all methods": {"on_each_member's_sign": {"agree": 3, "disagree": 0}, "on_each_pair's_order": {"agree": 1, "disagree": 0, "too_close_to_tell": 2}}, "DD-PBE0 against HSE06": {"on_each_member's_sign": {"agree": 3, "disagree": 0}, "on_each_pair's_order": {"agree": 2, "disagree": 0, "too_close_to_tell": 1}, "mean_difference": 0.0, "mean_absolute_difference_as_percent_of_the_mean_size": 0.0, "mean_absolute_difference_in_changes_between_members_as_percent_of_their_mean_size": 0.0}, "HISS against HSE06": {"on_each_member's_sign": {"agree": 3, "disagree": 0}, "on_each_pair's_order": {"agree": 2, "disagree": 0, "too_close_to_tell": 1}, "mean_difference": 0.0533, "mean_absolute_difference_as_percent_of_the_mean_size": 6.7, "mean_absolute_difference_in_changes_between_members_as_percent_of_their_mean_size": 10.7}, "HSE06, relaxed against HSE06": {"on_each_member's_sign": {"agree": 3, "disagree": 0}, "on_each_pair's_order": {"agree": 1, "disagree": 0, "too_close_to_tell": 2}, "mean_difference": 0.0, "mean_absolute_difference_as_percent_of_the_mean_size": 0.8, "mean_absolute_difference_in_changes_between_members_as_percent_of_their_mean_size": 7.1}, "r²SCAN against HSE06": {"on_each_member's_sign": {"agree": 2, "disagree": 0}, "on_each_pair's_order": {"agree": 1, "disagree": 0}, "mean_difference": -0.005, "mean_absolute_difference_as_percent_of_the_mean_size": 0.6, "mean_absolute_difference_in_changes_between_members_as_percent_of_their_mean_size": 3.6}}}, {"quantity": "the mean over sites of log10 of the rate per second of the lowest hop found at charge −1 (H moves among the metals), at 400 °C", "methods_and_checks": [{"for": ["In₂O₃, in cells of 150 atoms, cooled at 30 K/ps"], "about": "Plane-wave PAW DFT, in periodic amorphous cells of 52 to 72 metal atoms that a learned potential quenched and r²SCAN relaxed. r²SCAN found the structures, and the hybrids are single points there. DD-PBE0 has 1/ε∞ of exact exchange, and HISS is a double range-separated hybrid. \"HSE06, relaxed\" is no single point, but has each structure converged again in HSE06. At each charge DFT relaxed starting structures about the site, and for a full shell that stayed there a learned potential proposed more. The lowest form at the site was taken, which needn't be the lowest in the cell. Where hops were searched, it then settled, step by step, into any lower minimum that it reaches with its electrons kept, either over less than 0.2 eV or, if that minimum is no hop away, by a way no higher than its lowest hop. Values are for the settled form unless they say otherwise. H was searched throughout one sphere, of radius 3.5 Å about an O, so its forms lie at different places. At +1 it's a hydroxyl. At −1 it was searched as H⁻ on metal, and separately as a hydroxyl beside two electrons that metals trap within 4.2 Å of the H, and a level takes the lower of those in each method unless it says otherwise. That second search mostly began by drawing two metals together as the O between them made way, or by making room for a lone pair on any Sn, Sb or Ge. It had no learned potential, hops or settling, so how fast its form arises is unknown, and charge 0 wasn't started from it. A hop moves an O or H by over 1.5 Å to another site, or changes what an H is bonded to. It keeps any trapped electrons at every minimum and saddle on its way, and in r²SCAN has a barrier back of at least 0.15 eV. Its barrier is r²SCAN's highest saddle over the start, with no zero-point energy or correction for images. Where it has several, those within 0.1 eV of that one were tested too, and some lower ones, as where its prefactor is large. Its rate adds the waiting time over any of them that lengthens the wait by a quarter or more in some method. An untested one may still be the slowest. A rate is along that one way, and counts no time in any minimum but the start. A hop's end may fall further. A single hop may be undone, so these aren't the activation energies of diffusion. A hop is a site's lowest of its sort in r²SCAN, even where the defect would sooner ionise. A site has no value where none of that sort was converged, and may have none where its search suggests a lower one, so those that have one needn't be typical. Nor has it one in a method in which the hop is shallow, with a filled level at its start or a counted saddle over the conduction edge or within 0.3 eV of it. Rates are from harmonic transition-state theory with quantum modes and no thermal expansion, times Skodje and Truhlar's tunnelling factor for a parabolic barrier. A prefactor is one saddle's rate divided by exp(−barrier/kT), so it includes the zero-point energy, which the barrier leaves out. Every method's rate has r²SCAN's prefactor, in which any other mode within 15 cm⁻¹ of zero counts as 15. Two sites of a cell that give the same values, as where they lead to one form, count once. The methods share their sites, so they can agree on a difference that is only the sites' scatter, and the margin is only about one standard error of a difference. A random sample of defects was repeated, across some tens of amorphous oxides of In or Sn with various other cations. Against the RPA at the same structures, 227 barriers differed by 14% of their mean in r²SCAN, 8% in HSE06, 7% in DD-PBE0 and 18% in HISS (root mean squares). On average r²SCAN's were 7% lower, and HISS's 7% higher. The following tests are of the same methods in amorphous In–Ga–Zn oxides, and not in this film. Converged again in cells eight times as large, in r²SCAN at the lower cutoff, 61 barriers moved by 0.10 eV (root mean square; 12% of their mean), and most where the defect rearranges the film widely. Nine more had saddles whose filled level lay over r²SCAN's conduction edge or within 0.3 eV of it, and at least four of those ionised. Even with their electrons kept at the defect, the nine fell by 25% on average (17% in HSE06 at those structures), and two by over 75%. Nothing that this method gives for defects in this film has been checked against measurements. Against six measured amorphous oxides with Sn or Mg, HSE06's gaps were on average 31% too narrow, and HISS's and DD-PBE0's 12 and 15% off (root mean squares). What follows is of the same method in oxides of In, Ga and Zn alone. We found no measurement of single hops in a film, or of H⁻'s, so only H⁺'s long-range diffusion was tested. For H⁺ in crystalline In₂O₃, HSE06's diffusivity at 450 °C was 6 times the measured one, within our bar of 30 times, but its activation energy was 44% (0.21 eV) too high, which misses our bar of 25%. In amorphous InGaZnO₄, HSE06's diffusivity (a geometric mean of eight cells) was off from four measured ones by a factor of 12 (from the logarithms' root mean square), within the bar of 30, being about 12 times too low at 100 °C and 19 times too high at 400. Its activation energy was 54% (0.44 eV) over the slope through those four, which misses the bar of 25%, and the other methods' were 46 to 68% over. The search was widened after the first comparison, in which HSE06 had a factor of 14 and 61%. The four are from one study, by way of a later paper's figure, of films rich in H whose ratio we took to be 1:1:1, and don't lie on one line: deuterium's slope up to 200 °C is 0.89 eV, and H's from 300 °C is 1.29. In crystalline ZnO, where we set no bar as measured slopes disagree, HSE06's diffusivity at 300 °C was about 85 times two measured ones, which traps may lower. Models of films' anneals and transistors' drift that were built on like calculations have missed their tests against measurements."}, {"for": ["In:W = 14:1, in cells of 156 atoms, cooled at 30 K/ps", "In:W = 5:1, in cells of 165 atoms, cooled at 30 K/ps"], "about": "Plane-wave PAW DFT, in periodic amorphous cells of 52 to 72 metal atoms that a learned potential quenched and r²SCAN relaxed. r²SCAN found the structures, and the hybrids are single points there. DD-PBE0 has 1/ε∞ of exact exchange, and HISS is a double range-separated hybrid. \"HSE06, relaxed\" is no single point, but has each structure converged again in HSE06. At each charge DFT relaxed starting structures about the site, and for a full shell that stayed there a learned potential proposed more. The lowest form at the site was taken, which needn't be the lowest in the cell. Where hops were searched, it then settled, step by step, into any lower minimum that it reaches with its electrons kept, either over less than 0.2 eV or, if that minimum is no hop away, by a way no higher than its lowest hop. Values are for the settled form unless they say otherwise. No search was made for single electrons on one or two W ions, which r²SCAN may not hold. H was searched throughout one sphere, of radius 3.5 Å about an O, so its forms lie at different places. At +1 it's a hydroxyl. At −1 it was searched as H⁻ on metal, and separately as a hydroxyl beside two electrons that metals trap within 4.2 Å of the H, and a level takes the lower of those in each method unless it says otherwise. That second search mostly began by drawing two metals together as the O between them made way, or by making room for a lone pair on any Sn, Sb or Ge. It had no learned potential, hops or settling, so how fast its form arises is unknown, and charge 0 wasn't started from it. A hop moves an O or H by over 1.5 Å to another site, or changes what an H is bonded to. It keeps any trapped electrons at every minimum and saddle on its way, and in r²SCAN has a barrier back of at least 0.15 eV. Its barrier is r²SCAN's highest saddle over the start, with no zero-point energy or correction for images. Where it has several, those within 0.1 eV of that one were tested too, and some lower ones, as where its prefactor is large. Its rate adds the waiting time over any of them that lengthens the wait by a quarter or more in some method. An untested one may still be the slowest. A rate is along that one way, and counts no time in any minimum but the start. A hop's end may fall further. A single hop may be undone, so these aren't the activation energies of diffusion. A hop is a site's lowest of its sort in r²SCAN, even where the defect would sooner ionise. A site has no value where none of that sort was converged, and may have none where its search suggests a lower one, so those that have one needn't be typical. Nor has it one in a method in which the hop is shallow, with a filled level at its start or a counted saddle over the conduction edge or within 0.3 eV of it. Rates are from harmonic transition-state theory with quantum modes and no thermal expansion, times Skodje and Truhlar's tunnelling factor for a parabolic barrier. A prefactor is one saddle's rate divided by exp(−barrier/kT), so it includes the zero-point energy, which the barrier leaves out. Every method's rate has r²SCAN's prefactor, in which any other mode within 15 cm⁻¹ of zero counts as 15. Two sites of a cell that give the same values, as where they lead to one form, count once. The methods share their sites, so they can agree on a difference that is only the sites' scatter, and the margin is only about one standard error of a difference. A random sample of defects was repeated, across some tens of amorphous oxides of In or Sn with various other cations. Against the RPA at the same structures, 227 barriers differed by 14% of their mean in r²SCAN, 8% in HSE06, 7% in DD-PBE0 and 18% in HISS (root mean squares). On average r²SCAN's were 7% lower, and HISS's 7% higher. The following tests are of the same methods in amorphous In–Ga–Zn oxides, and not in this film. Converged again in cells eight times as large, in r²SCAN at the lower cutoff, 61 barriers moved by 0.10 eV (root mean square; 12% of their mean), and most where the defect rearranges the film widely. Nine more had saddles whose filled level lay over r²SCAN's conduction edge or within 0.3 eV of it, and at least four of those ionised. Even with their electrons kept at the defect, the nine fell by 25% on average (17% in HSE06 at those structures), and two by over 75%. Nothing that this method gives for defects in this film has been checked against measurements. Against six measured amorphous oxides with Sn or Mg, HSE06's gaps were on average 31% too narrow, and HISS's and DD-PBE0's 12 and 15% off (root mean squares). What follows is of the same method in oxides of In, Ga and Zn alone. We found no measurement of single hops in a film, or of H⁻'s, so only H⁺'s long-range diffusion was tested. For H⁺ in crystalline In₂O₃, HSE06's diffusivity at 450 °C was 6 times the measured one, within our bar of 30 times, but its activation energy was 44% (0.21 eV) too high, which misses our bar of 25%. In amorphous InGaZnO₄, HSE06's diffusivity (a geometric mean of eight cells) was off from four measured ones by a factor of 12 (from the logarithms' root mean square), within the bar of 30, being about 12 times too low at 100 °C and 19 times too high at 400. Its activation energy was 54% (0.44 eV) over the slope through those four, which misses the bar of 25%, and the other methods' were 46 to 68% over. The search was widened after the first comparison, in which HSE06 had a factor of 14 and 61%. The four are from one study, by way of a later paper's figure, of films rich in H whose ratio we took to be 1:1:1, and don't lie on one line: deuterium's slope up to 200 °C is 0.89 eV, and H's from 300 °C is 1.29. In crystalline ZnO, where we set no bar as measured slopes disagree, HSE06's diffusivity at 300 °C was about 85 times two measured ones, which traps may lower. Models of films' anneals and transistors' drift that were built on like calculations have missed their tests against measurements."}], "members": [{"member": "In₂O₃, in cells of 150 atoms, cooled at 30 K/ps", "note": "Over 15 of 18 sites, with a standard error of about 0.58. In r²SCAN the defect would probably ionise first at 9 of them, and the hop is shallow at 9 of them, where a larger cell would probably lower its barrier.", "HSE06": 7.3, "DD-PBE0": 7.3, "HISS": 6.8, "HSE06, relaxed": 7.3}, {"member": "In:W = 14:1, in cells of 156 atoms, cooled at 30 K/ps", "note": "Over 13 of 18 sites, with a standard error of about 0.72. In r²SCAN the defect would probably ionise first at 10 of them.", "r²SCAN": 6.4, "HSE06": 6.2, "DD-PBE0": 6.3, "HISS": 5.6, "HSE06, relaxed": 6.3}, {"member": "In:W = 5:1, in cells of 165 atoms, cooled at 30 K/ps", "note": "Over 14 of 18 sites, with a standard error of about 0.42. In r²SCAN the defect would probably ionise first at 2 of them.", "r²SCAN": 8.0, "HSE06": 8.0, "DD-PBE0": 8.0, "HISS": 7.6, "HSE06, relaxed": 8.0}], "agreement": {"margin": 1.01, "all methods": {"on_each_member's_sign": {"agree": 3, "disagree": 0}, "on_each_pair's_order": {"agree": 1, "disagree": 0, "too_close_to_tell": 2}}, "DD-PBE0 against HSE06": {"on_each_member's_sign": {"agree": 3, "disagree": 0}, "on_each_pair's_order": {"agree": 1, "disagree": 0, "too_close_to_tell": 2}, "mean_difference": 0.0333, "mean_absolute_difference_as_percent_of_the_mean_size": 0.5, "mean_absolute_difference_in_changes_between_members_as_percent_of_their_mean_size": 5.6}, "HISS against HSE06": {"on_each_member's_sign": {"agree": 3, "disagree": 0}, "on_each_pair's_order": {"agree": 2, "disagree": 0, "too_close_to_tell": 1}, "mean_difference": -0.5, "mean_absolute_difference_as_percent_of_the_mean_size": 7.0, "mean_absolute_difference_in_changes_between_members_as_percent_of_their_mean_size": 11.1}, "HSE06, relaxed against HSE06": {"on_each_member's_sign": {"agree": 3, "disagree": 0}, "on_each_pair's_order": {"agree": 1, "disagree": 0, "too_close_to_tell": 2}, "mean_difference": 0.0333, "mean_absolute_difference_as_percent_of_the_mean_size": 0.5, "mean_absolute_difference_in_changes_between_members_as_percent_of_their_mean_size": 5.6}, "r²SCAN against HSE06": {"on_each_member's_sign": {"agree": 2, "disagree": 0}, "on_each_pair's_order": {"agree": 1, "disagree": 0}, "mean_difference": 0.1, "mean_absolute_difference_as_percent_of_the_mean_size": 1.4, "mean_absolute_difference_in_changes_between_members_as_percent_of_their_mean_size": 11.1}}}]}